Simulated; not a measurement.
{"material": "S in Ag at 500 K", "family": "solutes at the grain boundaries of a chip's metals", "design": {"metal": "Ag", "solute": "S", "kelvin": 500}, "subject": "A solute's segregation to high-angle grain boundaries of a metal", "method": "The DFT code: r²SCAN with PAW at 420 eV and Gaussian smearing of 0.2 eV, extrapolated to none, with spin where the host is Ni, and a starting spin on solutes that may keep one. One solute lies in a cube of 108 atoms, or at one of three high-angle boundaries in a periodic bicrystal of 88 to 100. The learned potential PET-OMat (or PET-MAD, for O and F in Ni) picks up to four sites at each, and DFT relaxes them. The boundaries' widths, the harmonic vibrations and the thermal expansion come from such a potential. White and Coghlan's isotherm combines the sites. Each energy is corrected, from DFT's stress, for the strain that the cell would release if the grain could swell or the boundary widen. The boundary's stiffness is the potential's.", "check_against_measurements": {"summary": "Fourteen pairs, eleven in Cu or Ni and one each in Al, Pt and Nb, were compared with tracer diffusion, Auger spectra, microanalysis and boundary energies (among them Divinski and co-workers' on Ag, Bi, Ge and Ni in Cu), whose methods can differ by 0.3 eV, and by 0.9 for Fe in Cu. The change between two solutes, which was tested only in Cu and Ni, was 0.28 eV off, against 0.46 for predicting no change (in Cu alone, 0.27 against 0.34), with 17 of 18 large changes in the right direction, and our values were on average 0.2 eV too strong, and up to 0.5, or 0.7 for Co in Nb, a metal that isn't offered because one of our boundaries in it is unsound. The measured values were about 0.6 of ours, so the error grows with the strength, and none stronger than −1.1 eV was checked outside Fe. In Fe, which isn't offered, ten pairs did worse than predicting no change (0.55 against 0.35). Six more pairs, whose measurements are probably only bounds, came out 0.2 to 0.7 eV stronger than those, and nothing checks a solute in Ag, the deepest site or the added volume. The clean boundaries' energies, which the reports print, failed a check against hot metals (0.92 J/m² in Cu, against 0.63).", "properties": {"free energy of segregation to the boundaries": {"bar": "missed, with an error in a change of 0.28 eV on the fourteen pairs that we picked after seeing the measurements and before calculating, which is just at the bar and beats the 0.46 of predicting no change, and of 0.47 eV, with 12 of 18 large changes in the right direction, under the rules as first written, where predicting no change gives 0.39", "least_change_taken_as_resolved": "0.55 eV"}}, "failed": {"a clean boundary's energy": "an error in a change of 0.60 in the logarithm, against a bar of 0.30 and 0.50 for predicting no change"}}, "limits": "Three ordered boundaries stand for a polycrystal's. The sites fill independently, so solutes neither attract nor repel one another, beyond their own images 7 to 10 Å away. Whether the solute would dissolve or precipitate isn't tested. A site is set aside if the boundary rebuilds around it and stays so without the solute. In the small cell one grain can slide about 1 Å towards a solute. Such sites are kept, and their number is rough. A solute with no preference comes out near −0.05 eV, since the sites that are counted can make several monolayers. A solute with spin starts from one state in each cell, and no lower one is sought. In test cells of non-magnetic metals, of which only Cu's had a grain boundary, other starts lowered none by more than 0.13 eV, except Co in Au (0.7 eV).", "values": [{"property": "volume that one dissolved atom adds", "value": 1.37, "unit": "Å³"}, {"property": "free energy of segregation to the boundaries", "value": -0.504, "unit": "eV"}, {"property": "segregation energy at the deepest site that was calculated", "value": -0.754, "unit": "eV"}], "free_energy_of_segregation_eV_by_kelvin": {"400": -0.526, "500": -0.504, "600": -0.489, "700": -0.478, "800": -0.47, "900": -0.465}, "report": "Ag is fcc here, with a = 4.105 Å and a bulk modulus of 102 GPa.\nIn the grain, S (in place of one Ag, 12 neighbours at 2.92 Å and the next at 4.12) changes the volume by +1.37 Å³, or +8% of one Ag atom's. The learned potential PET-OMat relaxed that cell, and r²SCAN's forces on it were too small to ask for a further step.\nThe energy to move one S from the grain to each site, without vibrations, so that a negative one attracts it. The learned potential PET-OMat picked and first relaxed these sites, and r²SCAN in the DFT code relaxed them further wherever its forces asked for that. A site's number names a place in that clean boundary, and is the same for every solute in this metal. Its count can take in other sites that are nearly alike.\n  Σ5(210) tilt, clean 0.58 J/m² at 0 K:\n    -0.75 eV, counted as 10.6 sites/nm² (in place of one Ag, 0.1 Å from site 1, with like sites only 2.62 Å apart, 10 neighbours at 2.51–3.32 Å and the next at 3.90)\n    -0.53 eV, counted as 5.3 sites/nm² (interstitial, 11 neighbours at 2.54–3.39 Å and the next at 4.22)\n    -0.27 eV, counted as 5.3 sites/nm² (in place of one Ag, 1.2 Å from site 2, 6 neighbours at 2.64–2.75 Å and the next at 3.38)\n  Σ9(221) tilt, clean 0.45 J/m² at 0 K:\n    -0.34 eV, counted as 7.9 sites/nm² (in place of one Ag, 0.1 Å from site 1, with like sites only 2.90 Å apart, 10 neighbours at 2.66–2.95 Å and the next at 4.03)\n    -0.28 eV, counted as 7.9 sites/nm² (interstitial, with like sites only 2.89 Å apart, 8 neighbours at 2.46–2.71 Å and the next at 3.61)\n    -0.26 eV, counted as 7.9 sites/nm² (in place of one Ag, 0.1 Å from site 2, with like sites only 2.90 Å apart, 10 neighbours at 2.65–3.02 Å and the next at 3.84)\n  Σ5(100) twist, clean 0.47 J/m² at 0 K:\n    -0.46 eV, counted as 19.0 sites/nm² (in place of one Ag, 0.3 Å from site 1, with like sites only 2.71 Å apart, 9 neighbours at 2.60–2.90 Å and the next at 3.46)\n    -0.35 eV, counted as 9.5 sites/nm² (interstitial, 7 neighbours at 2.52–2.75 Å and the next at 3.10)\n    -0.30 eV, counted as 4.7 sites/nm² (interstitial, 6 neighbours at 2.51–2.80 Å and the next at 3.18)\nTo the three boundaries together, at 500 K and a quarter of a monolayer, the free energy of segregation is -0.50 eV. It would be -0.60 without the vibrations and thermal expansion, which are the learned potential's, on the structures that it relaxed.\nThe isotherm gives every solute a lone atom's energy, even on neighbouring sites. If only every second one could fill where like sites are marked as close, and no site but those listed, the free energy would be -0.44 eV.", "cells": [{"cell": "clean grain", "dft_version": "0.2.0", "k_mesh": [6, 6, 6], "energy_eV": -821225.5032094361, "stress_GPa": [[0.0319, -0.0, 0.0], [-0.0, 0.0319, -0.0], [0.0, -0.0, 0.0319]], "total_site_moment_bohr_magnetons": 0.0, "start_made_by": "the ideal lattice", "start_angstrom": {"symbols": ["Ag", "Ag", "Ag", "Ag", "Ag", "Ag", "Ag", "Ag", "Ag", "Ag", "Ag", "Ag", "Ag", "Ag", "Ag", "Ag", "Ag", "Ag", "Ag", "Ag", "Ag", "Ag", "Ag", "Ag", "Ag", "Ag", "Ag", "Ag", "Ag", "Ag", "Ag", "Ag", "Ag", "Ag", "Ag", "Ag", "Ag", "Ag", "Ag", "Ag", "Ag", "Ag", "Ag", "Ag", "Ag", "Ag", "Ag", "Ag", "Ag", "Ag", "Ag", "Ag", "Ag", "Ag", "Ag", "Ag", "Ag", "Ag", "Ag", "Ag", "Ag", "Ag", "Ag", "Ag", "Ag", "Ag", "Ag", "Ag", "Ag", "Ag", "Ag", "Ag", "Ag", "Ag", "Ag", "Ag", "Ag", "Ag", "Ag", "Ag", "Ag", "Ag", "Ag", "Ag", "Ag", "Ag", "Ag", "Ag", "Ag", "Ag", "Ag", "Ag", "Ag", "Ag", "Ag", "Ag", "Ag", "Ag", "Ag", "Ag", "Ag", "Ag", "Ag", "Ag", "Ag", "Ag", "Ag", "Ag"], "cell": [[12.3144, 0.0, 0.0], [0.0, 12.3144, 0.0], [0.0, 0.0, 12.3144]], "positions": [[0.0, 0.0, 0.0], [0.0, 2.0524, 2.0524], [2.0524, 0.0, 2.0524], [2.0524, 2.0524, 0.0], [0.0, 0.0, 4.1048], [0.0, 2.0524, 6.1572], [2.0524, 0.0, 6.1572], [2.0524, 2.0524, 4.1048], [0.0, 0.0, 8.2096], [0.0, 2.0524, 10.262], [2.0524, 0.0, 10.262], [2.0524, 2.0524, 8.2096], [0.0, 4.1048, 0.0], [0.0, 6.1572, 2.0524], [2.0524, 4.1048, 2.0524], [2.0524, 6.1572, 0.0], [0.0, 4.1048, 4.1048], [0.0, 6.1572, 6.1572], [2.0524, 4.1048, 6.1572], [2.0524, 6.1572, 4.1048], [0.0, 4.1048, 8.2096], [0.0, 6.1572, 10.262], [2.0524, 4.1048, 10.262], [2.0524, 6.1572, 8.2096], [0.0, 8.2096, 0.0], [0.0, 10.262, 2.0524], [2.0524, 8.2096, 2.0524], [2.0524, 10.262, 0.0], [0.0, 8.2096, 4.1048], [0.0, 10.262, 6.1572], [2.0524, 8.2096, 6.1572], [2.0524, 10.262, 4.1048], [0.0, 8.2096, 8.2096], [0.0, 10.262, 10.262], [2.0524, 8.2096, 10.262], [2.0524, 10.262, 8.2096], [4.1048, 0.0, 0.0], [4.1048, 2.0524, 2.0524], [6.1572, 0.0, 2.0524], [6.1572, 2.0524, 0.0], [4.1048, 0.0, 4.1048], [4.1048, 2.0524, 6.1572], [6.1572, 0.0, 6.1572], [6.1572, 2.0524, 4.1048], [4.1048, 0.0, 8.2096], [4.1048, 2.0524, 10.262], [6.1572, 0.0, 10.262], [6.1572, 2.0524, 8.2096], [4.1048, 4.1048, 0.0], [4.1048, 6.1572, 2.0524], [6.1572, 4.1048, 2.0524], [6.1572, 6.1572, 0.0], [4.1048, 4.1048, 4.1048], [4.1048, 6.1572, 6.1572], [6.1572, 4.1048, 6.1572], [6.1572, 6.1572, 4.1048], [4.1048, 4.1048, 8.2096], [4.1048, 6.1572, 10.262], [6.1572, 4.1048, 10.262], [6.1572, 6.1572, 8.2096], [4.1048, 8.2096, 0.0], [4.1048, 10.262, 2.0524], [6.1572, 8.2096, 2.0524], [6.1572, 10.262, 0.0], [4.1048, 8.2096, 4.1048], [4.1048, 10.262, 6.1572], [6.1572, 8.2096, 6.1572], [6.1572, 10.262, 4.1048], [4.1048, 8.2096, 8.2096], [4.1048, 10.262, 10.262], [6.1572, 8.2096, 10.262], [6.1572, 10.262, 8.2096], [8.2096, 0.0, 0.0], [8.2096, 2.0524, 2.0524], [10.262, 0.0, 2.0524], [10.262, 2.0524, 0.0], [8.2096, 0.0, 4.1048], [8.2096, 2.0524, 6.1572], [10.262, 0.0, 6.1572], [10.262, 2.0524, 4.1048], [8.2096, 0.0, 8.2096], [8.2096, 2.0524, 10.262], [10.262, 0.0, 10.262], [10.262, 2.0524, 8.2096], [8.2096, 4.1048, 0.0], [8.2096, 6.1572, 2.0524], [10.262, 4.1048, 2.0524], [10.262, 6.1572, 0.0], [8.2096, 4.1048, 4.1048], [8.2096, 6.1572, 6.1572], [10.262, 4.1048, 6.1572], [10.262, 6.1572, 4.1048], [8.2096, 4.1048, 8.2096], [8.2096, 6.1572, 10.262], [10.262, 4.1048, 10.262], [10.262, 6.1572, 8.2096], [8.2096, 8.2096, 0.0], [8.2096, 10.262, 2.0524], [10.262, 8.2096, 2.0524], [10.262, 10.262, 0.0], [8.2096, 8.2096, 4.1048], [8.2096, 10.262, 6.1572], [10.262, 8.2096, 6.1572], [10.262, 10.262, 4.1048], [8.2096, 8.2096, 8.2096], [8.2096, 10.262, 10.262], [10.262, 8.2096, 10.262], [10.262, 10.262, 8.2096]]}, "relaxed_by_dft_angstrom": {"symbols": ["Ag", "Ag", "Ag", "Ag", "Ag", "Ag", "Ag", "Ag", "Ag", "Ag", "Ag", "Ag", "Ag", "Ag", "Ag", "Ag", "Ag", "Ag", "Ag", "Ag", "Ag", "Ag", "Ag", "Ag", "Ag", "Ag", "Ag", "Ag", "Ag", "Ag", "Ag", "Ag", "Ag", "Ag", "Ag", "Ag", "Ag", "Ag", "Ag", "Ag", "Ag", "Ag", "Ag", "Ag", "Ag", "Ag", "Ag", "Ag", "Ag", "Ag", "Ag", "Ag", "Ag", "Ag", "Ag", "Ag", "Ag", "Ag", "Ag", "Ag", "Ag", "Ag", "Ag", "Ag", "Ag", "Ag", "Ag", "Ag", "Ag", "Ag", "Ag", "Ag", "Ag", "Ag", "Ag", "Ag", "Ag", "Ag", "Ag", "Ag", "Ag", "Ag", "Ag", "Ag", "Ag", "Ag", "Ag", "Ag", "Ag", "Ag", "Ag", "Ag", "Ag", "Ag", "Ag", "Ag", "Ag", "Ag", "Ag", "Ag", "Ag", "Ag", "Ag", "Ag", "Ag", "Ag", "Ag", "Ag"], "cell": [[12.3144, 0.0, 0.0], [0.0, 12.3144, 0.0], [0.0, 0.0, 12.3144]], "positions": [[0.0, 0.0, 0.0], [0.0, 2.0524, 2.0524], [2.0524, 0.0, 2.0524], [2.0524, 2.0524, 0.0], [0.0, 0.0, 4.1048], [0.0, 2.0524, 6.1572], [2.0524, 0.0, 6.1572], [2.0524, 2.0524, 4.1048], [0.0, 0.0, 8.2096], [0.0, 2.0524, 10.262], [2.0524, 0.0, 10.262], [2.0524, 2.0524, 8.2096], [0.0, 4.1048, 0.0], [0.0, 6.1572, 2.0524], [2.0524, 4.1048, 2.0524], [2.0524, 6.1572, 0.0], [0.0, 4.1048, 4.1048], [0.0, 6.1572, 6.1572], [2.0524, 4.1048, 6.1572], [2.0524, 6.1572, 4.1048], [0.0, 4.1048, 8.2096], [0.0, 6.1572, 10.262], [2.0524, 4.1048, 10.262], [2.0524, 6.1572, 8.2096], [0.0, 8.2096, 0.0], [0.0, 10.262, 2.0524], [2.0524, 8.2096, 2.0524], [2.0524, 10.262, 0.0], [0.0, 8.2096, 4.1048], [0.0, 10.262, 6.1572], [2.0524, 8.2096, 6.1572], [2.0524, 10.262, 4.1048], [0.0, 8.2096, 8.2096], [0.0, 10.262, 10.262], [2.0524, 8.2096, 10.262], [2.0524, 10.262, 8.2096], [4.1048, 0.0, 0.0], [4.1048, 2.0524, 2.0524], [6.1572, 0.0, 2.0524], [6.1572, 2.0524, 0.0], [4.1048, 0.0, 4.1048], [4.1048, 2.0524, 6.1572], [6.1572, 0.0, 6.1572], [6.1572, 2.0524, 4.1048], [4.1048, 0.0, 8.2096], [4.1048, 2.0524, 10.262], [6.1572, 0.0, 10.262], [6.1572, 2.0524, 8.2096], [4.1048, 4.1048, 0.0], [4.1048, 6.1572, 2.0524], [6.1572, 4.1048, 2.0524], [6.1572, 6.1572, 0.0], [4.1048, 4.1048, 4.1048], [4.1048, 6.1572, 6.1572], [6.1572, 4.1048, 6.1572], [6.1572, 6.1572, 4.1048], [4.1048, 4.1048, 8.2096], [4.1048, 6.1572, 10.262], [6.1572, 4.1048, 10.262], [6.1572, 6.1572, 8.2096], [4.1048, 8.2096, 0.0], [4.1048, 10.262, 2.0524], [6.1572, 8.2096, 2.0524], [6.1572, 10.262, 0.0], [4.1048, 8.2096, 4.1048], [4.1048, 10.262, 6.1572], [6.1572, 8.2096, 6.1572], [6.1572, 10.262, 4.1048], [4.1048, 8.2096, 8.2096], [4.1048, 10.262, 10.262], [6.1572, 8.2096, 10.262], [6.1572, 10.262, 8.2096], [8.2096, 0.0, 0.0], [8.2096, 2.0524, 2.0524], [10.262, 0.0, 2.0524], [10.262, 2.0524, 0.0], [8.2096, 0.0, 4.1048], [8.2096, 2.0524, 6.1572], [10.262, 0.0, 6.1572], [10.262, 2.0524, 4.1048], [8.2096, 0.0, 8.2096], [8.2096, 2.0524, 10.262], [10.262, 0.0, 10.262], [10.262, 2.0524, 8.2096], [8.2096, 4.1048, 0.0], [8.2096, 6.1572, 2.0524], [10.262, 4.1048, 2.0524], [10.262, 6.1572, 0.0], [8.2096, 4.1048, 4.1048], [8.2096, 6.1572, 6.1572], [10.262, 4.1048, 6.1572], [10.262, 6.1572, 4.1048], [8.2096, 4.1048, 8.2096], [8.2096, 6.1572, 10.262], [10.262, 4.1048, 10.262], [10.262, 6.1572, 8.2096], [8.2096, 8.2096, 0.0], [8.2096, 10.262, 2.0524], [10.262, 8.2096, 2.0524], [10.262, 10.262, 0.0], [8.2096, 8.2096, 4.1048], [8.2096, 10.262, 6.1572], [10.262, 8.2096, 6.1572], [10.262, 10.262, 4.1048], [8.2096, 8.2096, 8.2096], [8.2096, 10.262, 10.262], [10.262, 8.2096, 10.262], [10.262, 10.262, 8.2096]]}}, {"cell": "grain with one S", "site": "in place of one Ag, 12 neighbours at 2.92 Å and the next at 4.12", "energy_from_the_grain_eV": 0.0, "k_mesh": [6, 6, 6], "energy_eV": -814527.1261834146, "stress_GPa": [[-0.0431, -0.0, -0.0], [-0.0, -0.0431, -0.0], [-0.0, -0.0, -0.0431]], "total_site_moment_bohr_magnetons": 0.0, "start_made_by": "relaxation in the learned potential PET-OMat", "start_angstrom": {"symbols": ["S", "Ag", "Ag", "Ag", "Ag", "Ag", "Ag", "Ag", "Ag", "Ag", "Ag", "Ag", "Ag", "Ag", "Ag", "Ag", "Ag", "Ag", "Ag", "Ag", "Ag", "Ag", "Ag", "Ag", "Ag", "Ag", "Ag", "Ag", "Ag", "Ag", "Ag", "Ag", "Ag", "Ag", "Ag", "Ag", "Ag", "Ag", "Ag", "Ag", "Ag", "Ag", "Ag", "Ag", "Ag", "Ag", "Ag", "Ag", "Ag", "Ag", "Ag", "Ag", "Ag", "Ag", "Ag", "Ag", "Ag", "Ag", "Ag", "Ag", "Ag", "Ag", "Ag", "Ag", "Ag", "Ag", "Ag", "Ag", "Ag", "Ag", "Ag", "Ag", "Ag", "Ag", "Ag", "Ag", "Ag", "Ag", "Ag", "Ag", "Ag", "Ag", "Ag", "Ag", "Ag", "Ag", "Ag", "Ag", "Ag", "Ag", "Ag", "Ag", "Ag", "Ag", "Ag", "Ag", "Ag", "Ag", "Ag", "Ag", "Ag", "Ag", "Ag", "Ag", "Ag", "Ag", "Ag", "Ag"], "cell": [[12.3144, 0.0, 0.0], [0.0, 12.3144, 0.0], [0.0, 0.0, 12.3144]], "positions": [[0.001141, 0.002503, 0.005775], [0.001141, 2.064906, 2.068178], [2.063544, 0.002503, 2.068178], [2.063544, 2.064906, 0.005775], [0.001141, 0.002503, 4.128537], [0.001141, 2.060529, 6.162975], [2.059167, 0.002503, 6.162975], [2.053443, 2.054804, 4.110479], [0.001141, 0.002503, 8.197413], [0.001141, 2.064906, 10.257772], [2.063544, 0.002503, 10.257772], [2.053443, 2.054804, 8.215471], [0.001141, 4.125265, 0.005775], [0.001141, 6.159703, 2.063801], [2.053443, 4.107207, 2.058076], [2.059167, 6.159703, 0.005775], [0.001141, 4.106697, 4.109969], [0.001141, 6.159703, 6.162975], [2.054315, 4.107441, 6.162975], [2.054315, 6.159703, 4.110713], [0.001141, 4.106697, 8.215981], [0.001141, 6.159703, 10.26215], [2.053443, 4.107207, 10.267874], [2.054315, 6.159703, 8.215237], [0.001141, 8.194141, 0.005775], [0.001141, 10.2545, 2.068178], [2.053443, 8.212199, 2.058076], [2.063544, 10.2545, 0.005775], [0.001141, 8.212709, 4.109969], [0.001141, 10.258878, 6.162975], [2.054315, 8.211965, 6.162975], [2.053443, 10.264602, 4.110479], [0.001141, 8.212709, 8.215981], [0.001141, 10.2545, 10.257772], [2.053443, 8.212199, 10.267874], [2.053443, 10.264602, 8.215471], [4.123904, 0.002503, 0.005775], [4.105845, 2.054804, 2.058076], [6.158341, 0.002503, 2.063801], [6.158341, 2.060529, 0.005775], [4.105336, 0.002503, 4.109969], [4.10608, 2.055676, 6.162975], [6.158341, 0.002503, 6.162975], [6.158341, 2.055676, 4.110713], [4.105336, 0.002503, 8.215981], [4.105845, 2.054804, 10.267874], [6.158341, 0.002503, 10.26215], [6.158341, 2.055676, 8.215237], [4.105336, 4.106697, 0.005775], [4.10608, 6.159703, 2.058948], [6.158341, 4.107441, 2.058948], [6.158341, 6.159703, 0.005775], [4.105847, 4.107209, 4.110481], [4.106129, 6.159703, 6.162975], [6.158341, 4.107491, 6.162975], [6.158341, 6.159703, 4.110763], [4.105847, 4.107209, 8.215469], [4.10608, 6.159703, 10.267002], [6.158341, 4.107441, 10.267002], [6.158341, 6.159703, 8.215188], [4.105336, 8.212709, 0.005775], [4.105845, 10.264602, 2.058076], [6.158341, 8.211965, 2.058948], [6.158341, 10.258878, 0.005775], [4.105847, 8.212197, 4.110481], [4.10608, 10.26373, 6.162975], [6.158341, 8.211916, 6.162975], [6.158341, 10.26373, 4.110713], [4.105847, 8.212197, 8.215469], [4.105845, 10.264602, 10.267874], [6.158341, 8.211965, 10.267002], [6.158341, 10.26373, 8.215237], [8.192779, 0.002503, 0.005775], [8.210838, 2.054804, 2.058076], [10.253139, 0.002503, 2.068178], [10.253139, 2.064906, 0.005775], [8.211347, 0.002503, 4.109969], [8.210603, 2.055676, 6.162975], [10.257516, 0.002503, 6.162975], [10.26324, 2.054804, 4.110479], [8.211347, 0.002503, 8.215981], [8.210838, 2.054804, 10.267874], [10.253139, 0.002503, 10.257772], [10.26324, 2.054804, 8.215471], [8.211347, 4.106697, 0.005775], [8.210603, 6.159703, 2.058948], [10.26324, 4.107207, 2.058076], [10.257516, 6.159703, 0.005775], [8.210836, 4.107209, 4.110481], [8.210554, 6.159703, 6.162975], [10.262368, 4.107441, 6.162975], [10.262368, 6.159703, 4.110713], [8.210836, 4.107209, 8.215469], [8.210603, 6.159703, 10.267002], [10.26324, 4.107207, 10.267874], [10.262368, 6.159703, 8.215237], [8.211347, 8.212709, 0.005775], [8.210838, 10.264602, 2.058076], [10.26324, 8.212199, 2.058076], [10.253139, 10.2545, 0.005775], [8.210836, 8.212197, 4.110481], [8.210603, 10.26373, 6.162975], [10.262368, 8.211965, 6.162975], [10.26324, 10.264602, 4.110479], [8.210836, 8.212197, 8.215469], [8.210838, 10.264602, 10.267874], [10.26324, 8.212199, 10.267874], [10.26324, 10.264602, 8.215471]]}, "relaxed_by_dft_angstrom": {"symbols": ["S", "Ag", "Ag", "Ag", "Ag", "Ag", "Ag", "Ag", "Ag", "Ag", "Ag", "Ag", "Ag", "Ag", "Ag", "Ag", "Ag", "Ag", "Ag", "Ag", "Ag", "Ag", "Ag", "Ag", "Ag", "Ag", "Ag", "Ag", "Ag", "Ag", "Ag", "Ag", "Ag", "Ag", "Ag", "Ag", "Ag", "Ag", "Ag", "Ag", "Ag", "Ag", "Ag", "Ag", "Ag", "Ag", "Ag", "Ag", "Ag", "Ag", "Ag", "Ag", "Ag", "Ag", "Ag", "Ag", "Ag", "Ag", "Ag", "Ag", "Ag", "Ag", "Ag", "Ag", "Ag", "Ag", "Ag", "Ag", "Ag", "Ag", "Ag", "Ag", "Ag", "Ag", "Ag", "Ag", "Ag", "Ag", "Ag", "Ag", "Ag", "Ag", "Ag", "Ag", "Ag", "Ag", "Ag", "Ag", "Ag", "Ag", "Ag", "Ag", "Ag", "Ag", "Ag", "Ag", "Ag", "Ag", "Ag", "Ag", "Ag", "Ag", "Ag", "Ag", "Ag", "Ag", "Ag", "Ag"], "cell": [[12.3144, 0.0, 0.0], [0.0, 12.3144, 0.0], [0.0, 0.0, 12.3144]], "positions": [[0.001141, 0.002503, 0.005775], [0.001141, 2.064906, 2.068178], [2.063544, 0.002503, 2.068178], [2.063544, 2.064906, 0.005775], [0.001141, 0.002503, 4.128537], [0.001141, 2.060529, 6.162975], [2.059167, 0.002503, 6.162975], [2.053443, 2.054804, 4.110479], [0.001141, 0.002503, 8.197413], [0.001141, 2.064906, 10.257772], [2.063544, 0.002503, 10.257772], [2.053443, 2.054804, 8.215471], [0.001141, 4.125265, 0.005775], [0.001141, 6.159703, 2.063801], [2.053443, 4.107207, 2.058076], [2.059167, 6.159703, 0.005775], [0.001141, 4.106697, 4.109969], [0.001141, 6.159703, 6.162975], [2.054315, 4.107441, 6.162975], [2.054315, 6.159703, 4.110713], [0.001141, 4.106697, 8.215981], [0.001141, 6.159703, 10.26215], [2.053443, 4.107207, 10.267874], [2.054315, 6.159703, 8.215237], [0.001141, 8.194141, 0.005775], [0.001141, 10.2545, 2.068178], [2.053443, 8.212199, 2.058076], [2.063544, 10.2545, 0.005775], [0.001141, 8.212709, 4.109969], [0.001141, 10.258878, 6.162975], [2.054315, 8.211965, 6.162975], [2.053443, 10.264602, 4.110479], [0.001141, 8.212709, 8.215981], [0.001141, 10.2545, 10.257772], [2.053443, 8.212199, 10.267874], [2.053443, 10.264602, 8.215471], [4.123904, 0.002503, 0.005775], [4.105845, 2.054804, 2.058076], [6.158341, 0.002503, 2.063801], [6.158341, 2.060529, 0.005775], [4.105335, 0.002503, 4.109969], [4.10608, 2.055676, 6.162975], [6.158341, 0.002503, 6.162975], [6.158341, 2.055676, 4.110713], [4.105335, 0.002503, 8.215981], [4.105845, 2.054804, 10.267874], [6.158341, 0.002503, 10.26215], [6.158341, 2.055676, 8.215237], [4.105335, 4.106697, 0.005775], [4.10608, 6.159703, 2.058948], [6.158341, 4.107441, 2.058948], [6.158341, 6.159703, 0.005775], [4.105847, 4.107209, 4.110481], [4.106129, 6.159703, 6.162975], [6.158341, 4.107491, 6.162975], [6.158341, 6.159703, 4.110763], [4.105847, 4.107209, 8.215469], [4.10608, 6.159703, 10.267002], [6.158341, 4.107441, 10.267002], [6.158341, 6.159703, 8.215188], [4.105335, 8.212709, 0.005775], [4.105845, 10.264602, 2.058076], [6.158341, 8.211965, 2.058948], [6.158341, 10.258878, 0.005775], [4.105847, 8.212197, 4.110481], [4.10608, 10.26373, 6.162975], [6.158341, 8.211916, 6.162975], [6.158341, 10.26373, 4.110713], [4.105847, 8.212197, 8.215469], [4.105845, 10.264602, 10.267874], [6.158341, 8.211965, 10.267002], [6.158341, 10.26373, 8.215237], [8.192779, 0.002503, 0.005775], [8.210838, 2.054804, 2.058076], [10.253138, 0.002503, 2.068178], [10.253138, 2.064906, 0.005775], [8.211347, 0.002503, 4.109969], [8.210603, 2.055676, 6.162975], [10.257516, 0.002503, 6.162975], [10.26324, 2.054804, 4.110479], [8.211347, 0.002503, 8.215981], [8.210838, 2.054804, 10.267874], [10.253138, 0.002503, 10.257772], [10.26324, 2.054804, 8.215471], [8.211347, 4.106697, 0.005775], [8.210603, 6.159703, 2.058948], [10.26324, 4.107207, 2.058076], [10.257516, 6.159703, 0.005775], [8.210836, 4.107209, 4.110481], [8.210554, 6.159703, 6.162975], [10.262368, 4.107441, 6.162975], [10.262368, 6.159703, 4.110713], [8.210836, 4.107209, 8.215469], [8.210603, 6.159703, 10.267002], [10.26324, 4.107207, 10.267874], [10.262368, 6.159703, 8.215237], [8.211347, 8.212709, 0.005775], [8.210838, 10.264602, 2.058076], [10.26324, 8.212199, 2.058076], [10.253138, 10.2545, 0.005775], [8.210836, 8.212197, 4.110481], [8.210603, 10.26373, 6.162975], [10.262368, 8.211965, 6.162975], [10.26324, 10.264602, 4.110479], [8.210836, 8.212197, 8.215469], [8.210838, 10.264602, 10.267874], [10.26324, 8.212199, 10.267874], [10.26324, 10.264602, 8.215471]]}}, {"cell": "clean Σ5(210) tilt boundary", "dft_version": "0.2.0", "k_mesh": [4, 4, 2], "energy_eV": -669141.2362920506, "stress_GPa": [[1.3057, 0.0132, -0.051], [0.0132, 1.2014, -0.0034], [-0.051, -0.0034, -0.1308]], "total_site_moment_bohr_magnetons": 0.0, "start_made_by": "relaxation in the learned potential PET-OMat", "start_angstrom": {"symbols": ["Ag", "Ag", "Ag", "Ag", "Ag", "Ag", "Ag", "Ag", "Ag", "Ag", "Ag", "Ag", "Ag", "Ag", "Ag", "Ag", "Ag", "Ag", "Ag", "Ag", "Ag", "Ag", "Ag", "Ag", "Ag", "Ag", "Ag", "Ag", "Ag", "Ag", "Ag", "Ag", "Ag", "Ag", "Ag", "Ag", "Ag", "Ag", "Ag", "Ag", "Ag", "Ag", "Ag", "Ag", "Ag", "Ag", "Ag", "Ag", "Ag", "Ag", "Ag", "Ag", "Ag", "Ag", "Ag", "Ag", "Ag", "Ag", "Ag", "Ag", "Ag", "Ag", "Ag", "Ag", "Ag", "Ag", "Ag", "Ag", "Ag", "Ag", "Ag", "Ag", "Ag", "Ag", "Ag", "Ag", "Ag", "Ag", "Ag", "Ag", "Ag", "Ag", "Ag", "Ag", "Ag", "Ag", "Ag", "Ag"], "cell": [[8.2096, 0.0, 0.0], [0.0, 9.178612, 0.0], [-2.086607, -0.99435, 21.018016]], "positions": [[4.089024, 8.256293, 16.627989], [6.142003, 0.903099, 17.234686], [4.088238, 2.681106, 18.264628], [4.086568, -0.025591, 19.234458], [6.138613, 1.785437, 20.091038], [6.138216, -0.969937, 21.029287], [2.067226, 1.858345, 0.949521], [4.119271, 3.669373, 1.806101], [4.117601, 0.962676, 2.775931], [2.063837, 2.740683, 3.805873], [2.064415, -0.023205, 4.41257], [4.09485, 1.889257, 15.314004], [6.152598, 3.696164, 14.006377], [2.047159, 0.931087, 13.394127], [4.10083, 2.707846, 12.372194], [4.102263, 0.012988, 11.399989], [2.05052, 1.821891, 10.520279], [4.103576, 3.630794, 9.64057], [4.10501, 0.935936, 8.668365], [6.158681, 2.712695, 7.646432], [2.053241, -0.052382, 7.034182], [4.11099, 1.754525, 5.726555], [6.141424, 3.666987, 16.627989], [-0.015197, 5.492405, 17.234686], [6.140638, 7.270412, 18.264628], [6.138968, 4.563715, 19.234458], [-0.018587, 6.374743, 20.091038], [-0.018984, 3.619369, 21.029287], [4.119626, 6.447651, 0.949521], [6.171671, 8.258678, 1.806101], [6.170001, 5.551982, 2.775931], [4.116237, 7.329989, 3.805873], [4.116815, 4.566101, 4.41257], [6.14725, 6.478562, 15.314004], [-0.004602, 8.28547, 14.006377], [4.099559, 5.520393, 13.394127], [6.15323, 7.297152, 12.372194], [6.154663, 4.602294, 11.399989], [4.10292, 6.411197, 10.520279], [6.155976, 8.2201, 9.64057], [6.15741, 5.525242, 8.668365], [0.001481, 7.302001, 7.646432], [4.105641, 4.536924, 7.034182], [6.16339, 6.343831, 5.726555], [-0.015776, 8.256293, 16.627989], [2.037203, 0.903099, 17.234686], [-0.016562, 2.681106, 18.264628], [-0.018232, -0.025591, 19.234458], [2.033813, 1.785437, 20.091038], [2.033416, -0.969937, 21.029287], [6.172026, 1.858345, 0.949521], [0.014471, 3.669373, 1.806101], [0.012801, 0.962676, 2.775931], [6.168637, 2.740683, 3.805873], [6.169215, -0.023205, 4.41257], [-0.00995, 1.889257, 15.314004], [2.047798, 3.696164, 14.006377], [6.151959, 0.931087, 13.394127], [-0.00397, 2.707846, 12.372194], [-0.002537, 0.012988, 11.399989], [6.15532, 1.821891, 10.520279], [-0.001224, 3.630794, 9.64057], [0.00021, 0.935936, 8.668365], [2.053881, 2.712695, 7.646432], [6.158041, -0.052382, 7.034182], [0.00619, 1.754525, 5.726555], [2.036624, 3.666987, 16.627989], [4.089603, 5.492405, 17.234686], [2.035838, 7.270412, 18.264628], [2.034168, 4.563715, 19.234458], [4.086213, 6.374743, 20.091038], [4.085816, 3.619369, 21.029287], [0.014826, 6.447651, 0.949521], [2.066871, 8.258678, 1.806101], [2.065201, 5.551982, 2.775931], [0.011437, 7.329989, 3.805873], [0.012015, 4.566101, 4.41257], [2.04245, 6.478562, 15.314004], [4.100198, 8.28547, 14.006377], [-0.005241, 5.520393, 13.394127], [2.04843, 7.297152, 12.372194], [2.049863, 4.602294, 11.399989], [-0.00188, 6.411197, 10.520279], [2.051176, 8.2201, 9.64057], [2.05261, 5.525242, 8.668365], [4.106281, 7.302001, 7.646432], [0.000841, 4.536924, 7.034182], [2.05859, 6.343831, 5.726555]]}, "relaxed_by_dft_angstrom": {"symbols": ["Ag", "Ag", "Ag", "Ag", "Ag", "Ag", "Ag", "Ag", "Ag", "Ag", "Ag", "Ag", "Ag", "Ag", "Ag", "Ag", "Ag", "Ag", "Ag", "Ag", "Ag", "Ag", "Ag", "Ag", "Ag", "Ag", "Ag", "Ag", "Ag", "Ag", "Ag", "Ag", "Ag", "Ag", "Ag", "Ag", "Ag", "Ag", "Ag", "Ag", "Ag", "Ag", "Ag", "Ag", "Ag", "Ag", "Ag", "Ag", "Ag", "Ag", "Ag", "Ag", "Ag", "Ag", "Ag", "Ag", "Ag", "Ag", "Ag", "Ag", "Ag", "Ag", "Ag", "Ag", "Ag", "Ag", "Ag", "Ag", "Ag", "Ag", "Ag", "Ag", "Ag", "Ag", "Ag", "Ag", "Ag", "Ag", "Ag", "Ag", "Ag", "Ag", "Ag", "Ag", "Ag", "Ag", "Ag", "Ag"], "cell": [[8.2096, 0.0, 0.0], [0.0, 9.178612, 0.0], [-2.086607, -0.99435, 21.018016]], "positions": [[4.089024, 8.256293, 16.627989], [6.142003, 0.903099, 17.234686], [4.088238, 2.681106, 18.264628], [4.086568, -0.025591, 19.234458], [6.138613, 1.785437, 20.091038], [6.138216, -0.969937, 21.029287], [2.067226, 1.858345, 0.949521], [4.119271, 3.669373, 1.806101], [4.117601, 0.962676, 2.775931], [2.063837, 2.740683, 3.805873], [2.064415, -0.023205, 4.41257], [4.09485, 1.889257, 15.314004], [6.152598, 3.696164, 14.006377], [2.047159, 0.931087, 13.394127], [4.10083, 2.707846, 12.372194], [4.102263, 0.012988, 11.399989], [2.05052, 1.821891, 10.520279], [4.103576, 3.630794, 9.64057], [4.10501, 0.935936, 8.668365], [6.158681, 2.712695, 7.646432], [2.053241, -0.052382, 7.034182], [4.11099, 1.754525, 5.726555], [6.141424, 3.666987, 16.627989], [-0.015197, 5.492405, 17.234686], [6.140638, 7.270412, 18.264628], [6.138968, 4.563715, 19.234458], [-0.018587, 6.374743, 20.091038], [-0.018984, 3.619369, 21.029287], [4.119626, 6.447651, 0.949521], [6.171671, 8.258679, 1.806101], [6.170001, 5.551982, 2.775931], [4.116237, 7.329989, 3.805873], [4.116815, 4.566101, 4.41257], [6.14725, 6.478563, 15.314004], [-0.004602, 8.28547, 14.006377], [4.099559, 5.520393, 13.394127], [6.15323, 7.297152, 12.372194], [6.154663, 4.602294, 11.399989], [4.10292, 6.411197, 10.520279], [6.155976, 8.2201, 9.64057], [6.15741, 5.525242, 8.668365], [0.001481, 7.302001, 7.646432], [4.105641, 4.536924, 7.034182], [6.16339, 6.343831, 5.726555], [-0.015776, 8.256293, 16.627989], [2.037203, 0.903099, 17.234686], [-0.016562, 2.681106, 18.264628], [-0.018232, -0.025591, 19.234458], [2.033813, 1.785437, 20.091038], [2.033416, -0.969937, 21.029287], [6.172026, 1.858345, 0.949521], [0.014471, 3.669373, 1.806101], [0.012801, 0.962676, 2.775931], [6.168637, 2.740683, 3.805873], [6.169215, -0.023205, 4.41257], [-0.00995, 1.889257, 15.314004], [2.047798, 3.696164, 14.006377], [6.151959, 0.931087, 13.394127], [-0.00397, 2.707846, 12.372194], [-0.002537, 0.012988, 11.399989], [6.15532, 1.821891, 10.520279], [-0.001224, 3.630794, 9.64057], [0.00021, 0.935936, 8.668365], [2.053881, 2.712695, 7.646432], [6.158041, -0.052382, 7.034182], [0.00619, 1.754525, 5.726555], [2.036624, 3.666987, 16.627989], [4.089603, 5.492405, 17.234686], [2.035838, 7.270412, 18.264628], [2.034168, 4.563715, 19.234458], [4.086213, 6.374743, 20.091038], [4.085816, 3.619369, 21.029287], [0.014826, 6.447651, 0.949521], [2.066871, 8.258679, 1.806101], [2.065201, 5.551982, 2.775931], [0.011437, 7.329989, 3.805873], [0.012015, 4.566101, 4.41257], [2.04245, 6.478563, 15.314004], [4.100198, 8.28547, 14.006377], [-0.005241, 5.520393, 13.394127], [2.04843, 7.297152, 12.372194], [2.049863, 4.602294, 11.399989], [-0.00188, 6.411197, 10.520279], [2.051176, 8.2201, 9.64057], [2.05261, 5.525242, 8.668365], [4.106281, 7.302001, 7.646432], [0.000841, 4.536924, 7.034182], [2.05859, 6.343831, 5.726555]]}}, {"cell": "Σ5(210) tilt boundary with one S", "site": "in place of one Ag, 0.1 Å from site 1, with like sites only 2.62 Å apart, 10 neighbours at 2.51–3.32 Å and the next at 3.90", "energy_from_the_grain_eV": -0.754, "k_mesh": [4, 4, 2], "energy_eV": -662443.6094417364, "stress_GPa": [[1.2545, 0.0072, -0.0466], [0.0072, 1.1937, -0.0067], [-0.0466, -0.0067, 0.157]], "total_site_moment_bohr_magnetons": 0.0, "start_made_by": "relaxation in the learned potential PET-OMat", "start_angstrom": {"symbols": ["Ag", "Ag", "Ag", "Ag", "Ag", "Ag", "Ag", "Ag", "Ag", "Ag", "Ag", "Ag", "Ag", "Ag", "Ag", "Ag", "Ag", "Ag", "Ag", "Ag", "Ag", "Ag", "Ag", "Ag", "Ag", "Ag", "Ag", "Ag", "Ag", "Ag", "Ag", "Ag", "Ag", "Ag", "Ag", "Ag", "Ag", "Ag", "Ag", "Ag", "Ag", "Ag", "Ag", "Ag", "Ag", "Ag", "Ag", "Ag", "Ag", "Ag", "Ag", "Ag", "Ag", "Ag", "Ag", "Ag", "Ag", "Ag", "Ag", "Ag", "Ag", "Ag", "Ag", "Ag", "Ag", "Ag", "Ag", "Ag", "Ag", "Ag", "Ag", "Ag", "Ag", "Ag", "Ag", "Ag", "Ag", "Ag", "S", "Ag", "Ag", "Ag", "Ag", "Ag", "Ag", "Ag", "Ag", "Ag"], "cell": [[8.2096, 0.0, 0.0], [0.0, 9.178612, 0.0], [-2.086607, -0.99435, 21.018016]], "positions": [[4.090453, 8.239949, 16.395554], [6.12576, 0.891946, 17.213892], [4.089991, 2.688626, 18.271422], [4.089246, -0.058106, 19.118826], [6.128847, 1.767625, 20.085475], [6.126012, -0.979491, 21.011015], [2.068209, 1.848724, 0.937802], [4.12384, 3.659315, 1.805092], [4.121833, 0.953359, 2.770528], [2.066369, 2.731269, 3.793736], [2.065957, -0.023718, 4.418069], [4.09321, 2.096501, 15.365021], [6.172242, 3.714949, 14.014902], [2.096018, 0.945387, 13.466909], [4.099166, 2.78779, 12.376493], [4.10142, 0.05926, 11.393458], [2.046258, 1.844343, 10.547217], [4.101749, 3.642247, 9.643023], [4.10275, 0.944323, 8.685567], [6.155503, 2.727098, 7.664626], [2.043604, -0.035325, 7.043184], [4.112145, 1.758177, 5.738248], [6.183878, 3.657383, 16.646619], [-0.014383, 5.479658, 17.360907], [6.093257, 7.273177, 18.223955], [6.133924, 4.562879, 19.254999], [-0.016492, 6.384807, 20.103704], [-0.017724, 3.612017, 21.037071], [4.120531, 6.44498, 0.96315], [6.172756, 8.253299, 1.811267], [6.172801, 5.545179, 2.786244], [4.116743, 7.323847, 3.816463], [4.117025, 4.554634, 4.418166], [6.292737, 6.351439, 15.3676], [-0.007444, 8.300906, 14.020067], [4.098081, 5.556846, 13.508158], [6.12529, 7.310006, 12.403659], [6.150348, 4.628714, 11.412819], [4.100944, 6.420159, 10.513847], [6.15297, 8.237016, 9.654972], [6.160832, 5.541612, 8.682878], [-0.000477, 7.314998, 7.6626], [4.103767, 4.554672, 7.043253], [6.166273, 6.34489, 5.736467], [-0.01473, 8.243108, 16.644007], [2.054902, 0.89156, 17.215095], [-0.015151, 2.648891, 18.294981], [-0.016477, -0.046651, 19.235751], [2.047536, 1.766834, 20.084455], [2.048767, -0.979619, 21.01141], [6.173257, 1.838104, 0.911475], [0.012378, 3.660183, 1.808], [0.011774, 0.953793, 2.769795], [6.16903, 2.731677, 3.788411], [6.171086, -0.026062, 4.41879], [-0.009387, 1.856592, 15.320798], [2.023897, 3.715305, 14.015854], [6.098802, 0.945615, 13.468998], [-0.005179, 2.66504, 12.405174], [-0.004027, 0.017935, 11.422264], [6.156714, 1.84459, 10.547865], [-0.002268, 3.649838, 9.666356], [-0.001591, 0.953314, 8.689446], [2.053004, 2.726923, 7.661478], [6.162625, -0.035586, 7.043598], [0.004475, 1.766484, 5.731642], [1.997636, 3.65715, 16.647696], [4.090551, 5.4757, 17.201994], [2.086175, 7.272978, 18.224632], [2.043161, 4.562673, 19.255208], [4.088188, 6.365359, 20.093158], [4.087505, 3.610768, 21.037656], [0.016394, 6.445663, 0.962182], [2.067908, 8.259547, 1.809254], [2.066101, 5.546676, 2.781505], [0.013681, 7.323779, 3.816619], [0.01534, 4.55462, 4.42273], [1.893827, 6.34993, 15.369663], [4.098042, 8.337699, 13.901409], [-0.007407, 5.536156, 13.330831], [2.073389, 7.310524, 12.404896], [2.051244, 4.629077, 11.413342], [-0.002289, 6.449091, 10.549907], [2.051498, 8.236821, 9.654766], [2.045295, 5.540926, 8.681774], [4.103796, 7.318888, 7.640969], [-0.002442, 4.546832, 7.049102], [2.05498, 6.345204, 5.735978]]}, "relaxed_by_dft_angstrom": {"symbols": ["Ag", "Ag", "Ag", "Ag", "Ag", "Ag", "Ag", "Ag", "Ag", "Ag", "Ag", "Ag", "Ag", "Ag", "Ag", "Ag", "Ag", "Ag", "Ag", "Ag", "Ag", "Ag", "Ag", "Ag", "Ag", "Ag", "Ag", "Ag", "Ag", "Ag", "Ag", "Ag", "Ag", "Ag", "Ag", "Ag", "Ag", "Ag", "Ag", "Ag", "Ag", "Ag", "Ag", "Ag", "Ag", "Ag", "Ag", "Ag", "Ag", "Ag", "Ag", "Ag", "Ag", "Ag", "Ag", "Ag", "Ag", "Ag", "Ag", "Ag", "Ag", "Ag", "Ag", "Ag", "Ag", "Ag", "Ag", "Ag", "Ag", "Ag", "Ag", "Ag", "Ag", "Ag", "Ag", "Ag", "Ag", "Ag", "S", "Ag", "Ag", "Ag", "Ag", "Ag", "Ag", "Ag", "Ag", "Ag"], "cell": [[8.2096, 0.0, 0.0], [0.0, 9.178612, 0.0], [-2.086607, -0.99435, 21.018016]], "positions": [[4.087759, 8.227701, 16.410674], [6.122102, 0.886151, 17.212011], [4.089601, 2.690605, 18.275566], [4.087034, -0.058755, 19.124547], [6.129077, 1.763225, 20.084853], [6.125705, -0.979464, 21.01532], [2.067986, 1.849111, 0.943339], [4.123051, 3.662525, 1.806993], [4.12191, 0.959103, 2.773781], [2.066309, 2.739673, 3.803022], [2.070107, -0.018827, 4.420048], [4.093953, 2.095481, 15.373327], [6.170744, 3.71493, 14.018512], [2.093702, 0.942915, 13.480016], [4.100744, 2.783298, 12.377632], [4.100963, 0.058444, 11.385808], [2.045533, 1.839845, 10.548521], [4.100266, 3.64129, 9.643434], [4.102735, 0.947379, 8.676495], [6.154696, 2.73169, 7.661222], [2.041305, -0.03349, 7.038476], [4.114532, 1.774828, 5.737393], [6.179011, 3.652999, 16.646732], [-0.014698, 5.470261, 17.353008], [6.091146, 7.268437, 18.223525], [6.135279, 4.560091, 19.258474], [-0.016427, 6.384097, 20.099812], [-0.017961, 3.608531, 21.040617], [4.117483, 6.446267, 0.967338], [6.172, 8.256107, 1.811897], [6.17107, 5.551309, 2.788054], [4.118976, 7.331079, 3.820814], [4.120721, 4.556538, 4.421875], [6.299719, 6.332662, 15.366098], [-0.005524, 8.289959, 14.021263], [4.097917, 5.547496, 13.503388], [6.123918, 7.310297, 12.399465], [6.148991, 4.629006, 11.410981], [4.102753, 6.416574, 10.501545], [6.149054, 8.236483, 9.652445], [6.163511, 5.542333, 8.675309], [-0.002525, 7.318339, 7.649379], [4.103433, 4.563557, 7.041359], [6.165229, 6.364104, 5.732105], [-0.015677, 8.236747, 16.641062], [2.057657, 0.884172, 17.208349], [-0.016222, 2.645939, 18.290487], [-0.015655, -0.051109, 19.235098], [2.046245, 1.76343, 20.081508], [2.048773, -0.979609, 21.015756], [6.173636, 1.839184, 0.915642], [0.012681, 3.661998, 1.811034], [0.0117, 0.95826, 2.775424], [6.169946, 2.73739, 3.795415], [6.167182, -0.020102, 4.419503], [-0.009297, 1.854047, 15.327157], [2.027754, 3.715701, 14.014629], [6.104051, 0.942768, 13.482598], [-0.005707, 2.663076, 12.407526], [-0.003648, 0.013479, 11.422977], [6.157347, 1.838826, 10.549454], [-0.002603, 3.645991, 9.666966], [-0.00238, 0.950897, 8.685601], [2.05344, 2.731436, 7.655215], [6.165284, -0.031323, 7.036725], [0.005434, 1.778574, 5.726418], [2.000493, 3.650424, 16.642962], [4.089418, 5.468423, 17.198699], [2.085567, 7.26935, 18.226818], [2.040598, 4.559601, 19.257253], [4.087985, 6.363342, 20.097803], [4.087802, 3.611283, 21.040099], [0.019012, 6.446573, 0.968041], [2.068172, 8.262244, 1.807844], [2.067765, 5.553023, 2.788834], [0.012056, 7.336438, 3.826666], [0.013714, 4.563653, 4.423309], [1.887854, 6.332441, 15.368909], [4.100011, 8.32985, 13.902577], [-0.005949, 5.533268, 13.332936], [2.076212, 7.309594, 12.402879], [2.051987, 4.630567, 11.40827], [-0.004179, 6.44801, 10.54449], [2.054594, 8.23488, 9.654376], [2.042044, 5.542618, 8.67479], [4.105608, 7.325705, 7.627543], [-0.001745, 4.548663, 7.042945], [2.056381, 6.367391, 5.730777]]}}, {"cell": "Σ5(210) tilt boundary with one S", "site": "interstitial, 11 neighbours at 2.54–3.39 Å and the next at 4.22", "energy_from_the_grain_eV": -0.527, "k_mesh": [4, 4, 2], "energy_eV": -670047.2872763516, "stress_GPa": [[0.3241, -0.0036, -0.0626], [-0.0036, 0.1864, -0.0088], [-0.0626, -0.0088, -1.0523]], "total_site_moment_bohr_magnetons": 0.0, "start_made_by": "relaxation in the learned potential PET-OMat", "start_angstrom": {"symbols": ["Ag", "Ag", "Ag", "Ag", "Ag", "Ag", "Ag", "Ag", "Ag", "Ag", "Ag", "Ag", "Ag", "Ag", "Ag", "Ag", "Ag", "Ag", "Ag", "Ag", "Ag", "Ag", "Ag", "Ag", "Ag", "Ag", "Ag", "Ag", "Ag", "Ag", "Ag", "Ag", "Ag", "Ag", "Ag", "Ag", "Ag", "Ag", "Ag", "Ag", "Ag", "Ag", "Ag", "Ag", "Ag", "Ag", "Ag", "Ag", "Ag", "Ag", "Ag", "Ag", "Ag", "Ag", "Ag", "Ag", "Ag", "Ag", "Ag", "Ag", "Ag", "Ag", "Ag", "Ag", "Ag", "Ag", "Ag", "Ag", "Ag", "Ag", "Ag", "Ag", "Ag", "Ag", "Ag", "Ag", "Ag", "Ag", "Ag", "Ag", "Ag", "Ag", "Ag", "Ag", "Ag", "Ag", "Ag", "Ag", "S"], "cell": [[8.2096, 0.0, 0.0], [0.0, 9.178612, 0.0], [-2.086607, -0.99435, 21.018016]], "positions": [[4.080213, 8.228075, 16.632515], [6.134012, 0.87482, 17.217964], [4.082085, 2.659636, 18.260921], [4.078876, -0.040024, 19.215455], [6.133716, 1.772713, 20.059526], [6.129812, -0.980043, 20.99441], [2.059326, 1.859662, 0.903266], [4.092188, 3.685159, 1.759958], [4.093723, 0.958091, 2.732346], [2.054189, 2.710235, 3.755551], [2.056965, -0.033226, 4.405986], [4.087373, 1.869433, 15.333313], [6.14678, 3.682177, 14.021635], [2.040855, 0.909187, 13.439328], [4.091204, 2.691106, 12.417805], [4.097238, 0.000859, 11.442933], [2.043085, 1.812751, 10.59008], [4.07562, 3.638433, 9.700668], [4.08119, 0.921888, 8.726783], [6.149592, 2.675074, 7.8971], [2.046413, -0.069027, 7.051573], [4.022728, 1.634608, 5.742678], [6.129383, 3.641595, 16.632425], [-0.024045, 5.462457, 17.228734], [6.133039, 7.245669, 18.254241], [6.123144, 4.55264, 19.223778], [-0.026645, 6.361156, 20.073833], [-0.027718, 3.62126, 20.983681], [4.114318, 6.453566, 0.928295], [6.162956, 8.27497, 1.786546], [6.162391, 5.571094, 2.735623], [4.108562, 7.367053, 3.736881], [3.988955, 4.616525, 4.374669], [6.141028, 6.458938, 15.324368], [-0.010687, 8.261686, 14.02414], [4.095338, 5.502407, 13.419503], [6.147019, 7.281341, 12.395677], [6.148111, 4.587485, 11.425147], [4.101027, 6.410355, 10.552373], [6.148946, 8.228164, 9.670221], [6.149756, 5.537935, 8.711888], [-0.009444, 7.330743, 7.71701], [3.96708, 4.571056, 7.081968], [6.152235, 6.65331, 5.720401], [-0.024512, 8.225556, 16.632364], [2.028473, 0.873799, 17.220375], [-0.026943, 2.6604, 18.251246], [-0.025233, -0.041857, 19.215306], [2.023904, 1.774021, 20.058689], [2.025916, -0.979864, 20.994505], [6.163554, 1.848808, 0.895064], [0.024787, 3.684404, 1.760586], [0.020914, 0.955075, 2.731337], [6.164624, 2.708153, 3.568734], [6.159697, 0.014292, 4.404985], [-0.018626, 1.870229, 15.330569], [2.040554, 3.679874, 14.035966], [6.144053, 0.911475, 13.435553], [-0.007185, 2.690774, 12.41726], [-0.011966, 0.000769, 11.443237], [6.148401, 1.805947, 10.592151], [0.012602, 3.638097, 9.700395], [0.008245, 0.921233, 8.725572], [2.044643, 2.669986, 7.724105], [6.148292, -0.015229, 7.055592], [0.075833, 1.630027, 5.739531], [2.031164, 3.640237, 16.643667], [4.081682, 5.468067, 17.223842], [2.027299, 7.244769, 18.253247], [2.034899, 4.554247, 19.228506], [4.078797, 6.364915, 20.077463], [4.07865, 3.607323, 21.012457], [0.002957, 6.453721, 0.927602], [2.058099, 8.279781, 1.768169], [2.055724, 5.583181, 2.717274], [0.002689, 7.367396, 3.741189], [0.120464, 4.616283, 4.376564], [2.0334, 6.453948, 15.322154], [4.093161, 8.26067, 14.023744], [-0.014248, 5.502882, 13.417701], [2.041703, 7.282584, 12.3956], [2.043014, 4.60329, 11.454925], [-0.014529, 6.410683, 10.551388], [2.043763, 8.235669, 9.688716], [2.044631, 5.554611, 8.742256], [4.100425, 7.329222, 7.719691], [0.123318, 4.572182, 7.082601], [2.050318, 6.421221, 5.731126], [6.155093, 4.037683, 5.734652]]}, "relaxed_by_dft_angstrom": {"symbols": ["Ag", "Ag", "Ag", "Ag", "Ag", "Ag", "Ag", "Ag", "Ag", "Ag", "Ag", "Ag", "Ag", "Ag", "Ag", "Ag", "Ag", "Ag", "Ag", "Ag", "Ag", "Ag", "Ag", "Ag", "Ag", "Ag", "Ag", "Ag", "Ag", "Ag", "Ag", "Ag", "Ag", "Ag", "Ag", "Ag", "Ag", "Ag", "Ag", "Ag", "Ag", "Ag", "Ag", "Ag", "Ag", "Ag", "Ag", "Ag", "Ag", "Ag", "Ag", "Ag", "Ag", "Ag", "Ag", "Ag", "Ag", "Ag", "Ag", "Ag", "Ag", "Ag", "Ag", "Ag", "Ag", "Ag", "Ag", "Ag", "Ag", "Ag", "Ag", "Ag", "Ag", "Ag", "Ag", "Ag", "Ag", "Ag", "Ag", "Ag", "Ag", "Ag", "Ag", "Ag", "Ag", "Ag", "Ag", "Ag", "S"], "cell": [[8.2096, 0.0, 0.0], [0.0, 9.178612, 0.0], [-2.086607, -0.99435, 21.018016]], "positions": [[4.080984, 8.221926, 16.631046], [6.134501, 0.867949, 17.2034], [4.08248, 2.653289, 18.252027], [4.078887, -0.042136, 19.212375], [6.134749, 1.7741, 20.055415], [6.129955, -0.977643, 20.993655], [2.058652, 1.865021, 0.903263], [4.095889, 3.688762, 1.759949], [4.091615, 0.961104, 2.730417], [2.056424, 2.71715, 3.768669], [2.056642, -0.030926, 4.408188], [4.085907, 1.858778, 15.335629], [6.145148, 3.672093, 14.026386], [2.040476, 0.900236, 13.453793], [4.087978, 2.691653, 12.422502], [4.096106, 0.002249, 11.444456], [2.044587, 1.819449, 10.59434], [4.077865, 3.641186, 9.702272], [4.078419, 0.924042, 8.727719], [6.149451, 2.672748, 7.912194], [2.04501, -0.07181, 7.047671], [4.030477, 1.638651, 5.745414], [6.130026, 3.638734, 16.630168], [-0.024366, 5.454973, 17.217581], [6.13147, 7.239432, 18.25151], [6.121975, 4.550671, 19.222852], [-0.027239, 6.361735, 20.068296], [-0.027775, 3.621946, 20.983004], [4.111185, 6.457465, 0.926745], [6.161677, 8.278995, 1.783995], [6.162541, 5.579814, 2.727241], [4.112056, 7.370656, 3.74716], [3.988964, 4.625219, 4.375437], [6.14012, 6.447944, 15.324597], [-0.01263, 8.252532, 14.026807], [4.097066, 5.49436, 13.43024], [6.145749, 7.278001, 12.395241], [6.145801, 4.58904, 11.428815], [4.098253, 6.415405, 10.557847], [6.149556, 8.230617, 9.672719], [6.148698, 5.541599, 8.722068], [-0.014136, 7.330008, 7.711791], [3.960504, 4.574076, 7.081436], [6.157469, 6.671104, 5.724044], [-0.025408, 8.218506, 16.629912], [2.027528, 0.863931, 17.205458], [-0.027641, 2.655223, 18.244], [-0.027093, -0.043986, 19.212488], [2.021977, 1.774853, 20.050541], [2.024626, -0.976682, 20.989695], [6.164191, 1.849869, 0.886475], [0.02024, 3.689946, 1.759786], [0.021252, 0.961268, 2.734309], [6.161433, 2.706783, 3.55823], [6.158607, 0.022382, 4.406357], [-0.018226, 1.861901, 15.331658], [2.042062, 3.674489, 14.040145], [6.144723, 0.904066, 13.443216], [-0.005236, 2.691794, 12.420646], [-0.010524, 0.001999, 11.444117], [6.146753, 1.806997, 10.605908], [0.010092, 3.641435, 9.70146], [0.010424, 0.92482, 8.729932], [2.045039, 2.668854, 7.711265], [6.150891, -0.00735, 7.055422], [0.07095, 1.638772, 5.738916], [2.031245, 3.63481, 16.641352], [4.081727, 5.460323, 17.208959], [2.027744, 7.23769, 18.247189], [2.034704, 4.55343, 19.226036], [4.078778, 6.363765, 20.077178], [4.07761, 3.606817, 21.004417], [0.005067, 6.457638, 0.925693], [2.058977, 8.284677, 1.766628], [2.055922, 5.588303, 2.717259], [-0.000841, 7.370821, 3.750055], [0.122651, 4.623199, 4.376762], [2.032895, 6.44548, 15.320896], [4.096577, 8.253561, 14.027989], [-0.015067, 5.492828, 13.429629], [2.042759, 7.281711, 12.40187], [2.043828, 4.605116, 11.456147], [-0.010955, 6.415169, 10.558318], [2.043404, 8.239198, 9.690539], [2.045766, 5.5582, 8.747897], [4.105718, 7.328714, 7.708155], [0.131833, 4.576758, 7.082735], [2.051588, 6.438985, 5.730067], [6.156674, 4.024263, 5.734769]]}}, {"cell": "Σ5(210) tilt boundary with one S", "site": "in place of one Ag, 1.2 Å from site 2, 6 neighbours at 2.64–2.75 Å and the next at 3.38", "energy_from_the_grain_eV": -0.269, "k_mesh": [4, 4, 2], "energy_eV": -662443.1281735707, "stress_GPa": [[1.0382, 0.0032, -0.0464], [0.0032, 1.1548, -0.1074], [-0.0464, -0.1074, -0.2223]], "total_site_moment_bohr_magnetons": 0.0, "start_made_by": "relaxation in the learned potential PET-OMat", "start_angstrom": {"symbols": ["Ag", "Ag", "Ag", "Ag", "Ag", "Ag", "Ag", "Ag", "Ag", "Ag", "Ag", "Ag", "Ag", "Ag", "Ag", "Ag", "Ag", "Ag", "Ag", "Ag", "Ag", "Ag", "Ag", "Ag", "Ag", "Ag", "Ag", "Ag", "Ag", "Ag", "Ag", "Ag", "Ag", "Ag", "Ag", "Ag", "Ag", "Ag", "Ag", "Ag", "Ag", "Ag", "Ag", "Ag", "Ag", "Ag", "Ag", "Ag", "Ag", "Ag", "Ag", "Ag", "Ag", "Ag", "Ag", "Ag", "Ag", "S", "Ag", "Ag", "Ag", "Ag", "Ag", "Ag", "Ag", "Ag", "Ag", "Ag", "Ag", "Ag", "Ag", "Ag", "Ag", "Ag", "Ag", "Ag", "Ag", "Ag", "Ag", "Ag", "Ag", "Ag", "Ag", "Ag", "Ag", "Ag", "Ag", "Ag"], "cell": [[8.2096, 0.0, 0.0], [0.0, 9.178612, 0.0], [-2.086607, -0.99435, 21.018016]], "positions": [[4.06201, 8.273397, 16.597186], [6.141156, 0.949495, 17.294941], [4.093247, 2.750562, 18.289399], [4.090176, 0.011071, 19.220093], [6.139878, 1.819879, 20.083046], [6.139568, -0.931058, 21.016635], [2.06749, 1.896655, 0.944764], [4.119861, 3.709066, 1.812698], [4.117599, 0.996573, 2.764675], [2.067037, 2.776101, 3.806007], [2.063526, 0.011087, 4.398396], [3.934676, 2.000316, 15.374425], [6.150111, 3.48016, 13.969049], [2.046339, 0.866889, 13.367085], [4.075705, 2.648145, 12.328887], [4.084282, -0.040859, 11.337579], [2.049435, 1.778117, 10.491798], [4.107487, 3.59084, 9.630987], [4.107756, 0.907383, 8.640501], [6.157052, 2.684331, 7.610888], [2.050916, -0.080731, 7.0164], [4.106074, 1.750372, 5.712871], [6.141312, 3.748963, 16.619868], [-0.001329, 5.534323, 17.22561], [6.142121, 7.304429, 18.242898], [6.140953, 4.606449, 19.239511], [-0.019211, 6.417594, 20.085935], [-0.01766, 3.665343, 21.042879], [4.120531, 6.492234, 0.956437], [6.174204, 8.297517, 1.79228], [6.172192, 5.593285, 2.778954], [4.118327, 7.367373, 3.812132], [4.118516, 4.60285, 4.41315], [6.146315, 6.387949, 15.307469], [-0.105434, 8.270093, 13.945557], [4.144254, 5.458391, 13.406952], [6.153012, 7.220841, 12.28312], [6.153885, 4.5215, 11.40305], [4.091084, 6.370246, 10.516106], [6.155079, 8.183357, 9.606563], [6.156437, 5.485706, 8.670058], [-0.001475, 7.266906, 7.632688], [4.100569, 4.506866, 7.031514], [6.164179, 6.336267, 5.723143], [0.011191, 8.274287, 16.59712], [2.037289, 0.939747, 17.31296], [-0.019928, 2.750739, 18.289228], [-0.018815, 0.011254, 19.219604], [2.035322, 1.831658, 20.110943], [2.034458, -0.929379, 21.017419], [6.173433, 1.896192, 0.946009], [0.015161, 3.706219, 1.7985], [0.015646, 1.000969, 2.762714], [6.168141, 2.776797, 3.806547], [6.173655, 0.013869, 4.391549], [0.149025, 2.003986, 15.369533], [2.048407, 3.681422, 13.988899], [6.149587, 0.814385, 14.627642], [0.019766, 2.650842, 12.329301], [0.013458, -0.039809, 11.337972], [6.154421, 1.768667, 10.507341], [-0.007244, 3.591793, 9.629512], [-0.006359, 0.90796, 8.640046], [2.051715, 2.680431, 7.642998], [6.15476, -0.086467, 7.007997], [0.010434, 1.752875, 5.711747], [2.038017, 3.723056, 16.633857], [4.076535, 5.534476, 17.226461], [2.036395, 7.306979, 18.257131], [2.035554, 4.615273, 19.247139], [4.090129, 6.417355, 20.084404], [4.086388, 3.665093, 21.043198], [0.015779, 6.488533, 0.945585], [2.065843, 8.297702, 1.795116], [2.06613, 5.59343, 2.779276], [0.012425, 7.363373, 3.80642], [0.013933, 4.596516, 4.405976], [2.042591, 6.523923, 15.273065], [4.199714, 8.269663, 13.945983], [-0.05123, 5.457156, 13.410732], [2.047687, 7.273209, 12.420313], [2.048766, 4.58829, 11.396051], [0.007921, 6.371321, 10.517793], [2.050329, 8.159848, 9.60125], [2.04996, 5.478786, 8.667009], [4.105178, 7.266373, 7.632995], [0.000222, 4.507058, 7.026942], [2.05723, 6.339216, 5.723405]]}, "relaxed_by_dft_angstrom": {"symbols": ["Ag", "Ag", "Ag", "Ag", "Ag", "Ag", "Ag", "Ag", "Ag", "Ag", "Ag", "Ag", "Ag", "Ag", "Ag", "Ag", "Ag", "Ag", "Ag", "Ag", "Ag", "Ag", "Ag", "Ag", "Ag", "Ag", "Ag", "Ag", "Ag", "Ag", "Ag", "Ag", "Ag", "Ag", "Ag", "Ag", "Ag", "Ag", "Ag", "Ag", "Ag", "Ag", "Ag", "Ag", "Ag", "Ag", "Ag", "Ag", "Ag", "Ag", "Ag", "Ag", "Ag", "Ag", "Ag", "Ag", "Ag", "S", "Ag", "Ag", "Ag", "Ag", "Ag", "Ag", "Ag", "Ag", "Ag", "Ag", "Ag", "Ag", "Ag", "Ag", "Ag", "Ag", "Ag", "Ag", "Ag", "Ag", "Ag", "Ag", "Ag", "Ag", "Ag", "Ag", "Ag", "Ag", "Ag", "Ag"], "cell": [[8.2096, 0.0, 0.0], [0.0, 9.178612, 0.0], [-2.086607, -0.99435, 21.018016]], "positions": [[4.046201, 8.267552, 16.597649], [6.141684, 0.93472, 17.280863], [4.095776, 2.745515, 18.27882], [4.094354, 0.008062, 19.218801], [6.139093, 1.818973, 20.078081], [6.139337, -0.932954, 21.023038], [2.067058, 1.898859, 0.949003], [4.119117, 3.711049, 1.813611], [4.118387, 1.004618, 2.769764], [2.066284, 2.787109, 3.814564], [2.06072, 0.022325, 4.40443], [3.921033, 1.995031, 15.375779], [6.151991, 3.492082, 13.974173], [2.047669, 0.858202, 13.367746], [4.079202, 2.647069, 12.327894], [4.089579, -0.039094, 11.341093], [2.048397, 1.774314, 10.488784], [4.107796, 3.587853, 9.629169], [4.107365, 0.908573, 8.637084], [6.159197, 2.689071, 7.604282], [2.052606, -0.080825, 7.016197], [4.107612, 1.764711, 5.712895], [6.142176, 3.749214, 16.619844], [-0.002102, 5.529043, 17.2341], [6.141704, 7.301592, 18.23483], [6.139782, 4.604585, 19.245382], [-0.020965, 6.415609, 20.089576], [-0.017608, 3.661223, 21.04263], [4.1199, 6.491007, 0.961574], [6.171496, 8.299865, 1.796712], [6.171071, 5.599163, 2.783083], [4.117824, 7.380628, 3.821165], [4.118395, 4.610364, 4.41547], [6.148473, 6.358833, 15.314716], [-0.111483, 8.266071, 13.949301], [4.144033, 5.450765, 13.418307], [6.153409, 7.214432, 12.283532], [6.153759, 4.518346, 11.398105], [4.090924, 6.368892, 10.519941], [6.155783, 8.185317, 9.611151], [6.156428, 5.48699, 8.674071], [-0.003091, 7.272926, 7.623798], [4.104117, 4.510429, 7.028219], [6.1663, 6.351041, 5.713897], [0.026937, 8.266906, 16.598247], [2.036568, 0.934008, 17.311113], [-0.022747, 2.74654, 18.278373], [-0.023757, 0.008801, 19.21932], [2.035472, 1.828418, 20.105729], [2.034573, -0.928032, 21.022468], [6.173774, 1.897743, 0.947936], [0.01646, 3.708237, 1.796914], [0.0142, 1.007766, 2.768189], [6.168518, 2.786193, 3.81037], [6.174989, 0.022926, 4.39628], [0.16569, 1.993282, 15.364989], [2.048156, 3.675015, 13.985368], [6.146922, 0.81158, 14.581114], [0.017732, 2.649574, 12.327376], [0.008437, -0.037959, 11.340783], [6.155298, 1.766903, 10.50755], [-0.007364, 3.588998, 9.624867], [-0.00594, 0.906996, 8.635402], [2.049732, 2.685772, 7.631408], [6.153653, -0.083037, 7.005413], [0.009994, 1.7679, 5.710707], [2.03721, 3.733601, 16.625899], [4.077471, 5.529886, 17.2282], [2.036303, 7.29843, 18.266457], [2.035402, 4.605768, 19.249779], [4.091578, 6.415212, 20.087827], [4.085936, 3.661597, 21.041486], [0.015364, 6.489343, 0.954245], [2.068949, 8.301048, 1.799426], [2.066044, 5.598973, 2.78361], [0.012409, 7.373381, 3.813999], [0.012573, 4.601265, 4.406235], [2.041453, 6.511138, 15.271018], [4.206477, 8.264253, 13.949843], [-0.049941, 5.450681, 13.419254], [2.047564, 7.265492, 12.429833], [2.048875, 4.582857, 11.392585], [0.007566, 6.369101, 10.51825], [2.049182, 8.157524, 9.608315], [2.049357, 5.478095, 8.664004], [4.106065, 7.270027, 7.628553], [-0.002937, 4.514711, 7.021428], [2.057278, 6.355279, 5.716578]]}}, {"cell": "clean Σ9(221) tilt boundary", "dft_version": "0.2.0", "k_mesh": [4, 4, 2], "energy_eV": -729973.9654584253, "stress_GPa": [[0.9094, 0.0, -0.0], [0.0, -0.1898, 0.0012], [-0.0, 0.0012, -0.1653]], "total_site_moment_bohr_magnetons": 0.0, "start_made_by": "relaxation in the learned potential PET-OMat", "start_angstrom": {"symbols": ["Ag", "Ag", "Ag", "Ag", "Ag", "Ag", "Ag", "Ag", "Ag", "Ag", "Ag", "Ag", "Ag", "Ag", "Ag", "Ag", "Ag", "Ag", "Ag", "Ag", "Ag", "Ag", "Ag", "Ag", "Ag", "Ag", "Ag", "Ag", "Ag", "Ag", "Ag", "Ag", "Ag", "Ag", "Ag", "Ag", "Ag", "Ag", "Ag", "Ag", "Ag", "Ag", "Ag", "Ag", "Ag", "Ag", "Ag", "Ag", "Ag", "Ag", "Ag", "Ag", "Ag", "Ag", "Ag", "Ag", "Ag", "Ag", "Ag", "Ag", "Ag", "Ag", "Ag", "Ag", "Ag", "Ag", "Ag", "Ag", "Ag", "Ag", "Ag", "Ag", "Ag", "Ag", "Ag", "Ag", "Ag", "Ag", "Ag", "Ag", "Ag", "Ag", "Ag", "Ag", "Ag", "Ag", "Ag", "Ag", "Ag", "Ag", "Ag", "Ag", "Ag", "Ag", "Ag", "Ag"], "cell": [[8.707596, 0.0, -0.0], [-0.0, 8.707596, -0.0], [0.0, -0.87076, 22.539511]], "positions": [[0.721107, 5.164327, 16.982692], [2.172373, 0.85327, 18.207372], [0.721107, 3.188183, 18.85959], [2.172373, 5.669962, 19.395938], [0.721107, -0.659623, 20.12996], [2.172373, 1.745143, 20.911504], [0.721107, 4.210205, 21.51801], [2.172373, 6.636723, 22.15543], [0.721107, 1.18628, 0.41057], [2.172373, 3.612797, 1.04799], [0.721107, 6.07786, 1.654497], [2.172373, 8.482626, 2.43604], [0.721107, 2.153041, 3.170062], [2.172373, 4.634819, 3.706411], [0.721107, 6.969732, 4.358628], [2.172373, 2.658675, 5.583309], [2.172373, 7.520952, 16.382705], [0.721107, 1.277627, 15.784224], [2.172373, 3.648886, 15.05628], [0.721107, 6.07953, 14.312937], [2.172373, -0.187838, 13.683051], [0.721107, 2.218915, 13.018023], [2.172373, 4.634779, 12.289835], [0.721107, 7.057175, 11.613167], [2.172373, 0.765828, 10.952833], [0.721107, 3.188224, 10.276165], [2.172373, 5.604088, 9.547977], [0.721107, 8.010841, 8.882949], [2.172373, 1.743473, 8.253064], [0.721107, 4.174116, 7.50972], [2.172373, 6.545376, 6.781776], [0.721107, 0.302051, 6.183296], [3.623639, 5.164327, 16.982692], [5.074905, 0.85327, 18.207372], [3.623639, 3.188183, 18.85959], [5.074905, 5.669962, 19.395938], [3.623639, -0.659623, 20.12996], [5.074905, 1.745143, 20.911504], [3.623639, 4.210205, 21.51801], [5.074905, 6.636723, 22.15543], [3.623639, 1.18628, 0.41057], [5.074905, 3.612797, 1.04799], [3.623639, 6.07786, 1.654497], [5.074905, 8.482626, 2.43604], [3.623639, 2.153041, 3.170062], [5.074905, 4.634819, 3.706411], [3.623639, 6.969732, 4.358628], [5.074905, 2.658675, 5.583309], [5.074905, 7.520952, 16.382705], [3.623639, 1.277627, 15.784224], [5.074905, 3.648886, 15.05628], [3.623639, 6.07953, 14.312937], [5.074905, -0.187838, 13.683051], [3.623639, 2.218915, 13.018023], [5.074905, 4.634779, 12.289835], [3.623639, 7.057175, 11.613167], [5.074905, 0.765828, 10.952833], [3.623639, 3.188224, 10.276165], [5.074905, 5.604088, 9.547977], [3.623639, 8.010841, 8.882949], [5.074905, 1.743473, 8.253064], [3.623639, 4.174116, 7.50972], [5.074905, 6.545376, 6.781776], [3.623639, 0.302051, 6.183296], [6.526171, 5.164327, 16.982692], [7.977437, 0.85327, 18.207372], [6.526171, 3.188183, 18.85959], [7.977437, 5.669962, 19.395938], [6.526171, -0.659623, 20.12996], [7.977437, 1.745143, 20.911504], [6.526171, 4.210205, 21.51801], [7.977437, 6.636723, 22.15543], [6.526171, 1.18628, 0.41057], [7.977437, 3.612797, 1.04799], [6.526171, 6.07786, 1.654497], [7.977437, 8.482626, 2.43604], [6.526171, 2.153041, 3.170062], [7.977437, 4.634819, 3.706411], [6.526171, 6.969732, 4.358628], [7.977437, 2.658675, 5.583309], [7.977437, 7.520952, 16.382705], [6.526171, 1.277627, 15.784224], [7.977437, 3.648886, 15.05628], [6.526171, 6.07953, 14.312937], [7.977437, -0.187838, 13.683051], [6.526171, 2.218915, 13.018023], [7.977437, 4.634779, 12.289835], [6.526171, 7.057175, 11.613167], [7.977437, 0.765828, 10.952833], [6.526171, 3.188224, 10.276165], [7.977437, 5.604088, 9.547977], [6.526171, 8.010841, 8.882949], [7.977437, 1.743473, 8.253064], [6.526171, 4.174116, 7.50972], [7.977437, 6.545376, 6.781776], [6.526171, 0.302051, 6.183296]]}, "relaxed_by_dft_angstrom": {"symbols": ["Ag", "Ag", "Ag", "Ag", "Ag", "Ag", "Ag", "Ag", "Ag", "Ag", "Ag", "Ag", "Ag", "Ag", "Ag", "Ag", "Ag", "Ag", "Ag", "Ag", "Ag", "Ag", "Ag", "Ag", "Ag", "Ag", "Ag", "Ag", "Ag", "Ag", "Ag", "Ag", "Ag", "Ag", "Ag", "Ag", "Ag", "Ag", "Ag", "Ag", "Ag", "Ag", "Ag", "Ag", "Ag", "Ag", "Ag", "Ag", "Ag", "Ag", "Ag", "Ag", "Ag", "Ag", "Ag", "Ag", "Ag", "Ag", "Ag", "Ag", "Ag", "Ag", "Ag", "Ag", "Ag", "Ag", "Ag", "Ag", "Ag", "Ag", "Ag", "Ag", "Ag", "Ag", "Ag", "Ag", "Ag", "Ag", "Ag", "Ag", "Ag", "Ag", "Ag", "Ag", "Ag", "Ag", "Ag", "Ag", "Ag", "Ag", "Ag", "Ag", "Ag", "Ag", "Ag", "Ag"], "cell": [[8.707596, 0.0, 0.0], [0.0, 8.707596, 0.0], [0.0, -0.87076, 22.539511]], "positions": [[0.721107, 5.164327, 16.982692], [2.172373, 0.85327, 18.207372], [0.721107, 3.188183, 18.85959], [2.172373, 5.669962, 19.395938], [0.721107, -0.659623, 20.12996], [2.172373, 1.745143, 20.911504], [0.721107, 4.210205, 21.51801], [2.172373, 6.636723, 22.15543], [0.721107, 1.18628, 0.41057], [2.172373, 3.612797, 1.04799], [0.721107, 6.07786, 1.654497], [2.172373, 8.482626, 2.43604], [0.721107, 2.153041, 3.170062], [2.172373, 4.634819, 3.706411], [0.721107, 6.969732, 4.358628], [2.172373, 2.658675, 5.583309], [2.172373, 7.520952, 16.382705], [0.721107, 1.277627, 15.784224], [2.172373, 3.648886, 15.05628], [0.721107, 6.07953, 14.312937], [2.172373, -0.187838, 13.683051], [0.721107, 2.218915, 13.018023], [2.172373, 4.634779, 12.289835], [0.721107, 7.057175, 11.613167], [2.172373, 0.765828, 10.952833], [0.721107, 3.188224, 10.276165], [2.172373, 5.604088, 9.547977], [0.721107, 8.010841, 8.882949], [2.172373, 1.743473, 8.253064], [0.721107, 4.174116, 7.50972], [2.172373, 6.545376, 6.781776], [0.721107, 0.302051, 6.183296], [3.623639, 5.164327, 16.982692], [5.074905, 0.85327, 18.207372], [3.623639, 3.188183, 18.85959], [5.074905, 5.669962, 19.395938], [3.623639, -0.659623, 20.12996], [5.074905, 1.745143, 20.911504], [3.623639, 4.210205, 21.51801], [5.074905, 6.636723, 22.15543], [3.623639, 1.18628, 0.41057], [5.074905, 3.612797, 1.04799], [3.623639, 6.07786, 1.654497], [5.074905, 8.482626, 2.43604], [3.623639, 2.153041, 3.170062], [5.074905, 4.634819, 3.706411], [3.623639, 6.969732, 4.358628], [5.074905, 2.658675, 5.583309], [5.074905, 7.520952, 16.382705], [3.623639, 1.277627, 15.784224], [5.074905, 3.648886, 15.05628], [3.623639, 6.07953, 14.312937], [5.074905, -0.187838, 13.683051], [3.623639, 2.218915, 13.018023], [5.074905, 4.634779, 12.289835], [3.623639, 7.057175, 11.613167], [5.074905, 0.765828, 10.952833], [3.623639, 3.188224, 10.276165], [5.074905, 5.604088, 9.547977], [3.623639, 8.010841, 8.882949], [5.074905, 1.743473, 8.253064], [3.623639, 4.174116, 7.50972], [5.074905, 6.545376, 6.781776], [3.623639, 0.302051, 6.183296], [6.526171, 5.164327, 16.982692], [7.977437, 0.85327, 18.207372], [6.526171, 3.188183, 18.85959], [7.977437, 5.669962, 19.395938], [6.526171, -0.659623, 20.12996], [7.977437, 1.745143, 20.911504], [6.526171, 4.210205, 21.51801], [7.977437, 6.636723, 22.15543], [6.526171, 1.18628, 0.41057], [7.977437, 3.612797, 1.04799], [6.526171, 6.07786, 1.654497], [7.977437, 8.482626, 2.43604], [6.526171, 2.153041, 3.170062], [7.977437, 4.634819, 3.706411], [6.526171, 6.969732, 4.358628], [7.977437, 2.658675, 5.583309], [7.977437, 7.520952, 16.382705], [6.526171, 1.277627, 15.784224], [7.977437, 3.648886, 15.05628], [6.526171, 6.07953, 14.312937], [7.977437, -0.187838, 13.683051], [6.526171, 2.218915, 13.018023], [7.977437, 4.634779, 12.289835], [6.526171, 7.057175, 11.613167], [7.977437, 0.765828, 10.952833], [6.526171, 3.188224, 10.276165], [7.977437, 5.604088, 9.547977], [6.526171, 8.010841, 8.882949], [7.977437, 1.743473, 8.253064], [6.526171, 4.174116, 7.50972], [7.977437, 6.545376, 6.781776], [6.526171, 0.302051, 6.183296]]}}, {"cell": "Σ9(221) tilt boundary with one S", "site": "in place of one Ag, 0.1 Å from site 1, with like sites only 2.90 Å apart, 10 neighbours at 2.66–2.95 Å and the next at 4.03", "energy_from_the_grain_eV": -0.339, "k_mesh": [4, 4, 2], "energy_eV": -723275.9248348792, "stress_GPa": [[0.7134, -0.0, -0.0], [-0.0, -0.1024, -0.0637], [-0.0, -0.0637, 0.0867]], "total_site_moment_bohr_magnetons": 0.0, "start_made_by": "relaxation in the learned potential PET-OMat", "start_angstrom": {"symbols": ["Ag", "Ag", "Ag", "Ag", "Ag", "Ag", "Ag", "Ag", "Ag", "Ag", "Ag", "Ag", "Ag", "Ag", "Ag", "S", "Ag", "Ag", "Ag", "Ag", "Ag", "Ag", "Ag", "Ag", "Ag", "Ag", "Ag", "Ag", "Ag", "Ag", "Ag", "Ag", "Ag", "Ag", "Ag", "Ag", "Ag", "Ag", "Ag", "Ag", "Ag", "Ag", "Ag", "Ag", "Ag", "Ag", "Ag", "Ag", "Ag", "Ag", "Ag", "Ag", "Ag", "Ag", "Ag", "Ag", "Ag", "Ag", "Ag", "Ag", "Ag", "Ag", "Ag", "Ag", "Ag", "Ag", "Ag", "Ag", "Ag", "Ag", "Ag", "Ag", "Ag", "Ag", "Ag", "Ag", "Ag", "Ag", "Ag", "Ag", "Ag", "Ag", "Ag", "Ag", "Ag", "Ag", "Ag", "Ag", "Ag", "Ag", "Ag", "Ag", "Ag", "Ag", "Ag", "Ag"], "cell": [[8.707596, 0.0, 0.0], [0.0, 8.707596, 0.0], [0.0, -0.87076, 22.539511]], "positions": [[0.721634, 5.168802, 16.990259], [2.173317, 0.844122, 18.21686], [0.722704, 3.182817, 18.864213], [2.173317, 5.663288, 19.405844], [0.722789, -0.666717, 20.147764], [2.173317, 1.738371, 20.923283], [0.724185, 4.197344, 21.529148], [2.173317, 6.618498, 22.171007], [0.723977, 1.177765, 0.424386], [2.173317, 3.597126, 1.076777], [0.735158, 6.041823, 1.684599], [2.173317, 8.459825, 2.433411], [0.705974, 2.124562, 3.175671], [2.173317, 4.57539, 3.793012], [0.728824, 6.955535, 4.372506], [2.173317, 2.628077, 5.571962], [2.173317, 7.525599, 16.377992], [0.721665, 1.284881, 15.791509], [2.173317, 3.656783, 15.061125], [0.722663, 6.088313, 14.315019], [2.173317, -0.173733, 13.681114], [0.722279, 2.233897, 13.019145], [2.173317, 4.649208, 12.288885], [0.722541, 7.07347, 11.612748], [2.173317, 0.787154, 10.951028], [0.722669, 3.211016, 10.267327], [2.173317, 5.626374, 9.542992], [0.717664, 8.045295, 8.882269], [2.173317, 1.76045, 8.265043], [0.727602, 4.197808, 7.487339], [2.173317, 6.612771, 6.808644], [0.717335, 0.343344, 6.154081], [3.625001, 5.168802, 16.990259], [5.07619, 0.843655, 18.217704], [3.62393, 3.182817, 18.864213], [5.075934, 5.660681, 19.406792], [3.623845, -0.666717, 20.147764], [5.075194, 1.736698, 20.91714], [3.622449, 4.197344, 21.529148], [5.067404, 6.617661, 22.169374], [3.622657, 1.177765, 0.424386], [5.072156, 3.596655, 1.055743], [3.611476, 6.041823, 1.684599], [5.071873, 8.465658, 2.441574], [3.640661, 2.124562, 3.175671], [5.093731, 4.640237, 3.694525], [3.61781, 6.955535, 4.372506], [5.110511, 2.684429, 5.587378], [5.0758, 7.524615, 16.38073], [3.624969, 1.284881, 15.791509], [5.075583, 3.657905, 15.058877], [3.623971, 6.088313, 14.315019], [5.076325, -0.176796, 13.68523], [3.624355, 2.233897, 13.019145], [5.073139, 4.650014, 12.289254], [3.624094, 7.07347, 11.612748], [5.077486, 0.78451, 10.959761], [3.623965, 3.211016, 10.267327], [5.067069, 5.618582, 9.538522], [3.628971, 8.045295, 8.882269], [5.084848, 1.766135, 8.261423], [3.619032, 4.197808, 7.487339], [5.065714, 6.584112, 6.788628], [3.629299, 0.343344, 6.154081], [6.527115, 5.169576, 16.988364], [7.97804, 0.843655, 18.217704], [6.527115, 3.182728, 18.860073], [7.978296, 5.660681, 19.406792], [6.527115, -0.674037, 20.145503], [7.979036, 1.736698, 20.91714], [6.527115, 4.193077, 21.527393], [7.986827, 6.617661, 22.169374], [6.527115, 1.168399, 0.408488], [7.982075, 3.596655, 1.055743], [6.527115, 6.079253, 1.650533], [7.982357, 8.465658, 2.441574], [6.527115, 2.139388, 3.167145], [7.960499, 4.640237, 3.694525], [6.527115, 6.978692, 4.368808], [7.943719, 2.684429, 5.587378], [7.97843, 7.524615, 16.38073], [6.527115, 1.285583, 15.792317], [7.978647, 3.657905, 15.058877], [6.527115, 6.087924, 14.312255], [7.977905, -0.176796, 13.68523], [6.527115, 2.233444, 13.022274], [7.981092, 4.650014, 12.289254], [6.527115, 7.065654, 11.607521], [7.976745, 0.78451, 10.959761], [6.527115, 3.211472, 10.283369], [7.987161, 5.618582, 9.538522], [6.527115, 8.026502, 8.89327], [7.969382, 1.766135, 8.261423], [6.527115, 4.215518, 7.50605], [7.988516, 6.584112, 6.788628], [6.527115, 0.316287, 6.193176]]}, "relaxed_by_dft_angstrom": {"symbols": ["Ag", "Ag", "Ag", "Ag", "Ag", "Ag", "Ag", "Ag", "Ag", "Ag", "Ag", "Ag", "Ag", "Ag", "Ag", "S", "Ag", "Ag", "Ag", "Ag", "Ag", "Ag", "Ag", "Ag", "Ag", "Ag", "Ag", "Ag", "Ag", "Ag", "Ag", "Ag", "Ag", "Ag", "Ag", "Ag", "Ag", "Ag", "Ag", "Ag", "Ag", "Ag", "Ag", "Ag", "Ag", "Ag", "Ag", "Ag", "Ag", "Ag", "Ag", "Ag", "Ag", "Ag", "Ag", "Ag", "Ag", "Ag", "Ag", "Ag", "Ag", "Ag", "Ag", "Ag", "Ag", "Ag", "Ag", "Ag", "Ag", "Ag", "Ag", "Ag", "Ag", "Ag", "Ag", "Ag", "Ag", "Ag", "Ag", "Ag", "Ag", "Ag", "Ag", "Ag", "Ag", "Ag", "Ag", "Ag", "Ag", "Ag", "Ag", "Ag", "Ag", "Ag", "Ag", "Ag"], "cell": [[8.707596, 0.0, 0.0], [0.0, 8.707596, 0.0], [0.0, -0.87076, 22.539511]], "positions": [[0.722039, 5.175064, 16.991129], [2.173317, 0.846338, 18.217661], [0.722682, 3.186006, 18.850354], [2.173317, 5.67242, 19.401864], [0.723315, -0.670525, 20.141659], [2.173317, 1.741209, 20.920747], [0.725293, 4.195041, 21.524727], [2.173317, 6.617591, 22.175854], [0.724536, 1.177116, 0.422325], [2.173317, 3.592481, 1.09024], [0.736639, 6.037982, 1.687823], [2.173317, 8.469607, 2.442762], [0.698585, 2.119989, 3.178466], [2.173317, 4.576448, 3.812746], [0.725074, 6.950921, 4.367796], [2.173317, 2.58248, 5.566084], [2.173317, 7.531844, 16.38377], [0.720377, 1.290067, 15.796462], [2.173317, 3.64997, 15.072909], [0.724214, 6.090556, 14.317028], [2.173317, -0.171128, 13.681627], [0.72032, 2.234938, 13.017172], [2.173317, 4.645633, 12.293565], [0.723205, 7.071572, 11.610094], [2.173317, 0.789005, 10.945326], [0.723598, 3.212234, 10.258869], [2.173317, 5.628387, 9.537563], [0.718907, 8.05173, 8.87069], [2.173317, 1.76534, 8.255344], [0.726068, 4.207649, 7.475391], [2.173317, 6.608043, 6.796039], [0.712769, 0.341238, 6.136763], [3.624596, 5.175064, 16.991129], [5.076482, 0.842963, 18.222172], [3.623952, 3.186006, 18.850354], [5.076795, 5.669305, 19.409102], [3.623319, -0.670525, 20.141659], [5.074121, 1.738127, 20.912963], [3.621341, 4.195041, 21.524727], [5.066853, 6.618831, 22.174392], [3.622098, 1.177116, 0.422325], [5.072284, 3.592172, 1.063051], [3.609996, 6.037982, 1.687823], [5.070357, 8.466908, 2.448017], [3.648049, 2.119989, 3.178466], [5.092477, 4.638759, 3.702546], [3.621561, 6.950921, 4.367796], [5.117506, 2.686217, 5.587076], [5.074889, 7.529872, 16.389722], [3.626257, 1.290067, 15.796462], [5.076506, 3.654038, 15.075003], [3.62242, 6.090556, 14.317028], [5.077274, -0.178053, 13.690035], [3.626314, 2.234938, 13.017172], [5.073001, 4.644922, 12.29824], [3.623429, 7.071572, 11.610094], [5.078167, 0.782239, 10.958942], [3.623036, 3.212234, 10.258869], [5.067316, 5.617533, 9.542247], [3.627727, 8.05173, 8.87069], [5.084865, 1.768632, 8.258721], [3.620566, 4.207649, 7.475391], [5.065647, 6.584194, 6.788119], [3.633865, 0.341238, 6.136763], [6.527115, 5.180433, 16.99305], [7.977748, 0.842963, 18.222172], [6.527115, 3.184423, 18.844023], [7.977435, 5.669305, 19.409102], [6.527115, -0.678192, 20.141441], [7.98011, 1.738127, 20.912963], [6.527115, 4.188404, 21.522833], [7.987377, 6.618831, 22.174392], [6.527115, 1.166051, 0.40489], [7.981946, 3.592172, 1.063051], [6.527115, 6.077543, 1.652233], [7.983873, 8.466908, 2.448017], [6.527115, 2.130329, 3.169401], [7.961753, 4.638759, 3.702546], [6.527115, 6.975245, 4.369116], [7.936724, 2.686217, 5.587076], [7.979341, 7.529872, 16.389722], [6.527115, 1.290689, 15.799241], [7.977724, 3.654038, 15.075003], [6.527115, 6.089994, 14.318092], [7.976956, -0.178053, 13.690035], [6.527115, 2.23095, 13.026582], [7.981229, 4.644922, 12.29824], [6.527115, 7.063673, 11.61138], [7.976063, 0.782239, 10.958942], [6.527115, 3.2095, 10.281473], [7.986915, 5.617533, 9.542247], [6.527115, 8.027463, 8.890898], [7.969366, 1.768632, 8.258721], [6.527115, 4.223781, 7.498186], [7.988583, 6.584194, 6.788119], [6.527115, 0.315755, 6.185655]]}}, {"cell": "Σ9(221) tilt boundary with one S", "site": "interstitial, with like sites only 2.89 Å apart, 8 neighbours at 2.46–2.71 Å and the next at 3.61", "energy_from_the_grain_eV": -0.279, "k_mesh": [4, 4, 2], "energy_eV": -730879.742756242, "stress_GPa": [[0.0548, -0.0, -0.0], [-0.0, -1.1214, 0.0383], [-0.0, 0.0383, -1.3267]], "total_site_moment_bohr_magnetons": 0.0, "start_made_by": "relaxation in the learned potential PET-OMat", "start_angstrom": {"symbols": ["Ag", "Ag", "Ag", "Ag", "Ag", "Ag", "Ag", "Ag", "Ag", "Ag", "Ag", "Ag", "Ag", "Ag", "Ag", "Ag", "Ag", "Ag", "Ag", "Ag", "Ag", "Ag", "Ag", "Ag", "Ag", "Ag", "Ag", "Ag", "Ag", "Ag", "Ag", "Ag", "Ag", "Ag", "Ag", "Ag", "Ag", "Ag", "Ag", "Ag", "Ag", "Ag", "Ag", "Ag", "Ag", "Ag", "Ag", "Ag", "Ag", "Ag", "Ag", "Ag", "Ag", "Ag", "Ag", "Ag", "Ag", "Ag", "Ag", "Ag", "Ag", "Ag", "Ag", "Ag", "Ag", "Ag", "Ag", "Ag", "Ag", "Ag", "Ag", "Ag", "Ag", "Ag", "Ag", "Ag", "Ag", "Ag", "Ag", "Ag", "Ag", "Ag", "Ag", "Ag", "Ag", "Ag", "Ag", "Ag", "Ag", "Ag", "Ag", "Ag", "Ag", "Ag", "Ag", "Ag", "S"], "cell": [[8.707596, 0.0, 0.0], [0.0, 8.707596, 0.0], [0.0, -0.87076, 22.539511]], "positions": [[0.732682, 5.141783, 16.987075], [2.179963, 0.841618, 18.231856], [0.732682, 3.188944, 18.89879], [2.171877, 5.710046, 19.423829], [0.732682, -0.638861, 20.18611], [2.177216, 1.746054, 20.971893], [0.732682, 4.225345, 21.544115], [2.176402, 6.647865, 22.207835], [0.732682, 1.196308, 0.456936], [2.180942, 3.627005, 1.085303], [0.732682, 6.082123, 1.682725], [2.179585, 8.491437, 2.48022], [0.732682, 2.159931, 3.19092], [2.183154, 4.639252, 3.735485], [0.732682, 6.961879, 4.374662], [2.179456, 2.658721, 5.589354], [2.180745, 7.510893, 16.391441], [0.732682, 1.270523, 15.79109], [2.171759, 3.647411, 15.000115], [0.732682, 6.075673, 14.313923], [2.171162, -0.187431, 13.653943], [0.732682, 2.214055, 12.991372], [2.190233, 4.640689, 12.267856], [0.732682, 7.052311, 11.608781], [2.171163, 0.760039, 10.913272], [0.732682, 3.194529, 10.265904], [2.18352, 5.605866, 9.534822], [0.732682, 8.003065, 8.864544], [2.177763, 1.744598, 8.237183], [0.732682, 4.178889, 7.504737], [2.182608, 6.546751, 6.78188], [0.732682, 0.302224, 6.171791], [3.580524, 5.187827, 16.987682], [5.08648, 0.694197, 18.307147], [3.556419, 3.227427, 19.040908], [5.08648, 5.74316, 19.428004], [3.615419, -0.64989, 20.216802], [5.08648, 1.749159, 20.983393], [3.639408, 4.248507, 21.593173], [5.08648, 6.656024, 22.223848], [3.63256, 1.193351, 0.468892], [5.08648, 3.626449, 1.099058], [3.634225, 6.091239, 1.701533], [5.08648, 8.498804, 2.491857], [3.632559, 2.163858, 3.193059], [5.08648, 4.644946, 3.74345], [3.631903, 6.968405, 4.376626], [5.08648, 2.657433, 5.5839], [5.08648, 7.487115, 16.340124], [3.586542, 1.189534, 15.686796], [5.08648, 3.769618, 14.716947], [3.611037, 6.125332, 14.270868], [5.08648, -0.188324, 13.610974], [3.615862, 2.200397, 12.920954], [5.08648, 4.683474, 12.166329], [3.62633, 7.075885, 11.56167], [5.08648, 0.76678, 10.891399], [3.629317, 3.194547, 10.220748], [5.08648, 5.61921, 9.495653], [3.630063, 8.018764, 8.848097], [5.08648, 1.747475, 8.225081], [3.633014, 4.183743, 7.480835], [5.08648, 6.553873, 6.772622], [3.632511, 0.310944, 6.165599], [6.592436, 5.187827, 16.987682], [7.992998, 0.841618, 18.231856], [6.616542, 3.227427, 19.040908], [8.001084, 5.710046, 19.423829], [6.557541, -0.64989, 20.216802], [7.995745, 1.746054, 20.971893], [6.533553, 4.248507, 21.593173], [7.996559, 6.647865, 22.207835], [6.5404, 1.193351, 0.468892], [7.992018, 3.627005, 1.085303], [6.538736, 6.091239, 1.701533], [7.993376, 8.491437, 2.48022], [6.540402, 2.163858, 3.193059], [7.989807, 4.639252, 3.735485], [6.541058, 6.968405, 4.376626], [7.993505, 2.658721, 5.589354], [7.992216, 7.510893, 16.391441], [6.586419, 1.189534, 15.686796], [8.001201, 3.647411, 15.000115], [6.561924, 6.125332, 14.270868], [8.001799, -0.187431, 13.653943], [6.557099, 2.200397, 12.920954], [7.982728, 4.640689, 12.267856], [6.546631, 7.075885, 11.56167], [8.001798, 0.760039, 10.913272], [6.543644, 3.194547, 10.220748], [7.989441, 5.605866, 9.534822], [6.542898, 8.018764, 8.848097], [7.995197, 1.744598, 8.237183], [6.539946, 4.183743, 7.480835], [7.990352, 6.546751, 6.78188], [6.54045, 0.310944, 6.165599], [5.08648, 2.939101, 17.020006]]}, "relaxed_by_dft_angstrom": {"symbols": ["Ag", "Ag", "Ag", "Ag", "Ag", "Ag", "Ag", "Ag", "Ag", "Ag", "Ag", "Ag", "Ag", "Ag", "Ag", "Ag", "Ag", "Ag", "Ag", "Ag", "Ag", "Ag", "Ag", "Ag", "Ag", "Ag", "Ag", "Ag", "Ag", "Ag", "Ag", "Ag", "Ag", "Ag", "Ag", "Ag", "Ag", "Ag", "Ag", "Ag", "Ag", "Ag", "Ag", "Ag", "Ag", "Ag", "Ag", "Ag", "Ag", "Ag", "Ag", "Ag", "Ag", "Ag", "Ag", "Ag", "Ag", "Ag", "Ag", "Ag", "Ag", "Ag", "Ag", "Ag", "Ag", "Ag", "Ag", "Ag", "Ag", "Ag", "Ag", "Ag", "Ag", "Ag", "Ag", "Ag", "Ag", "Ag", "Ag", "Ag", "Ag", "Ag", "Ag", "Ag", "Ag", "Ag", "Ag", "Ag", "Ag", "Ag", "Ag", "Ag", "Ag", "Ag", "Ag", "Ag", "S"], "cell": [[8.707596, 0.0, 0.0], [0.0, 8.707596, 0.0], [0.0, -0.87076, 22.539511]], "positions": [[0.732682, 5.142059, 16.981825], [2.178288, 0.834318, 18.240792], [0.732682, 3.189813, 18.88182], [2.17107, 5.721777, 19.419682], [0.732682, -0.648054, 20.185345], [2.175016, 1.746279, 20.970502], [0.732682, 4.227061, 21.539918], [2.178029, 6.648366, 22.217872], [0.732682, 1.200423, 0.457155], [2.182263, 3.631018, 1.090624], [0.732682, 6.081073, 1.688432], [2.178752, 8.494215, 2.487184], [0.732682, 2.152397, 3.195863], [2.181377, 4.635343, 3.750265], [0.732682, 6.957723, 4.371848], [2.181601, 2.651197, 5.58894], [2.17997, 7.511119, 16.406651], [0.732682, 1.275992, 15.801673], [2.168532, 3.642585, 15.003134], [0.732682, 6.080157, 14.314894], [2.170287, -0.183811, 13.658965], [0.732682, 2.220416, 12.984415], [2.192328, 4.642631, 12.268519], [0.732682, 7.055384, 11.609562], [2.171782, 0.763953, 10.911732], [0.732682, 3.200907, 10.254476], [2.182578, 5.608555, 9.530953], [0.732682, 8.001918, 8.860021], [2.176744, 1.73872, 8.231033], [0.732682, 4.181662, 7.489054], [2.183008, 6.542395, 6.776532], [0.732682, 0.296975, 6.156576], [3.570571, 5.183892, 16.989014], [5.08648, 0.686058, 18.313608], [3.540753, 3.227944, 19.040764], [5.08648, 5.744462, 19.42752], [3.616696, -0.652858, 20.217717], [5.08648, 1.756036, 20.973948], [3.639863, 4.252783, 21.587846], [5.08648, 6.656715, 22.231299], [3.635153, 1.195966, 0.467139], [5.08648, 3.626006, 1.101162], [3.635172, 6.085724, 1.706945], [5.08648, 8.501883, 2.50098], [3.632021, 2.156812, 3.194254], [5.08648, 4.641996, 3.757601], [3.631611, 6.963868, 4.373429], [5.08648, 2.65266, 5.583425], [5.08648, 7.481039, 16.356814], [3.57947, 1.185253, 15.698469], [5.08648, 3.778148, 14.705671], [3.609608, 6.127753, 14.278678], [5.08648, -0.184963, 13.619475], [3.616362, 2.202177, 12.925344], [5.08648, 4.686034, 12.16023], [3.627441, 7.08041, 11.562151], [5.08648, 0.773375, 10.889576], [3.627962, 3.198175, 10.210847], [5.08648, 5.618752, 9.493064], [3.631326, 8.018894, 8.841159], [5.08648, 1.745564, 8.217732], [3.633125, 4.189432, 7.46554], [5.08648, 6.551272, 6.768756], [3.632586, 0.307214, 6.149663], [6.60239, 5.183892, 16.989014], [7.994673, 0.834318, 18.240792], [6.632207, 3.227944, 19.040764], [8.00189, 5.721777, 19.419682], [6.556265, -0.652858, 20.217717], [7.997945, 1.746279, 20.970502], [6.533097, 4.252783, 21.587846], [7.994931, 6.648366, 22.217872], [6.537808, 1.195966, 0.467139], [7.990697, 3.631018, 1.090624], [6.537789, 6.085724, 1.706945], [7.994208, 8.494215, 2.487184], [6.54094, 2.156812, 3.194254], [7.991583, 4.635343, 3.750265], [6.541349, 6.963868, 4.373429], [7.99136, 2.651197, 5.58894], [7.99299, 7.511119, 16.406651], [6.593491, 1.185253, 15.698469], [8.004428, 3.642585, 15.003134], [6.563352, 6.127753, 14.278678], [8.002673, -0.183811, 13.658965], [6.556598, 2.202177, 12.925344], [7.980633, 4.642631, 12.268519], [6.54552, 7.08041, 11.562151], [8.001178, 0.763953, 10.911732], [6.544998, 3.198175, 10.210847], [7.990382, 5.608555, 9.530953], [6.541634, 8.018894, 8.841159], [7.996217, 1.73872, 8.231033], [6.539835, 4.189432, 7.46554], [7.989952, 6.542395, 6.776532], [6.540374, 0.307214, 6.149663], [5.08648, 2.943441, 17.015908]]}}, {"cell": "Σ9(221) tilt boundary with one S", "site": "in place of one Ag, 0.1 Å from site 2, with like sites only 2.90 Å apart, 10 neighbours at 2.65–3.02 Å and the next at 3.84", "energy_from_the_grain_eV": -0.258, "k_mesh": [4, 4, 2], "energy_eV": -723275.8443019694, "stress_GPa": [[0.7362, -0.0, -0.0], [-0.0, -0.1002, -0.1695], [-0.0, -0.1695, 0.0584]], "total_site_moment_bohr_magnetons": 0.0, "start_made_by": "relaxation in the learned potential PET-OMat", "start_angstrom": {"symbols": ["Ag", "Ag", "Ag", "Ag", "Ag", "Ag", "Ag", "Ag", "Ag", "Ag", "Ag", "Ag", "Ag", "Ag", "Ag", "Ag", "Ag", "Ag", "Ag", "Ag", "Ag", "Ag", "Ag", "Ag", "Ag", "Ag", "Ag", "Ag", "Ag", "Ag", "Ag", "Ag", "Ag", "Ag", "Ag", "Ag", "Ag", "Ag", "Ag", "Ag", "Ag", "Ag", "Ag", "Ag", "Ag", "Ag", "Ag", "Ag", "Ag", "Ag", "Ag", "Ag", "Ag", "Ag", "Ag", "Ag", "Ag", "Ag", "Ag", "Ag", "Ag", "Ag", "Ag", "Ag", "Ag", "Ag", "S", "Ag", "Ag", "Ag", "Ag", "Ag", "Ag", "Ag", "Ag", "Ag", "Ag", "Ag", "Ag", "Ag", "Ag", "Ag", "Ag", "Ag", "Ag", "Ag", "Ag", "Ag", "Ag", "Ag", "Ag", "Ag", "Ag", "Ag", "Ag", "Ag"], "cell": [[8.707596, 0.0, 0.0], [0.0, 8.707596, 0.0], [0.0, -0.87076, 22.539511]], "positions": [[0.740121, 5.127213, 16.954859], [2.173317, 0.9215, 18.183942], [0.743378, 3.244206, 18.903668], [2.173317, 5.735187, 19.373415], [0.717708, -0.589308, 20.099081], [2.173317, 1.787075, 20.919847], [0.732297, 4.277628, 21.534228], [2.173317, 6.706142, 22.139843], [0.717839, 1.234851, 0.407902], [2.173317, 3.659501, 1.05702], [0.724058, 6.124252, 1.658357], [2.173317, 8.526129, 2.422811], [0.721032, 2.189454, 3.164626], [2.173317, 4.664896, 3.72186], [0.721985, 7.007654, 4.350981], [2.173317, 2.660164, 5.582294], [2.173317, 7.509227, 16.423102], [0.712596, 1.211965, 15.76156], [2.173317, 3.5869, 15.048378], [0.718692, 6.054354, 14.334086], [2.173317, -0.237293, 13.685752], [0.722201, 2.166472, 13.005696], [2.173317, 4.60249, 12.305963], [0.721343, 7.019326, 11.619954], [2.173317, 0.727588, 10.947768], [0.720576, 3.164974, 10.286532], [2.173317, 5.57991, 9.553052], [0.721019, 7.98462, 8.883365], [2.173317, 1.732555, 8.260604], [0.720832, 4.162264, 7.516519], [2.173317, 6.531229, 6.771552], [0.721976, 0.304319, 6.200439], [3.606513, 5.127213, 16.954859], [5.088698, 0.966247, 18.185753], [3.603256, 3.244206, 18.903668], [5.042216, 5.781447, 19.355455], [3.628927, -0.589308, 20.099081], [5.059625, 1.780127, 20.934672], [3.614337, 4.277628, 21.534228], [5.074129, 6.685729, 22.136141], [3.628795, 1.234851, 0.407902], [5.078228, 3.664982, 1.048992], [3.622576, 6.124252, 1.658357], [5.077709, 8.519652, 2.426654], [3.625602, 2.189454, 3.164626], [5.076368, 4.663963, 3.7181], [3.624649, 7.007654, 4.350981], [5.076613, 2.65868, 5.580936], [5.098347, 7.466216, 16.531188], [3.634038, 1.211965, 15.76156], [5.067907, 3.591369, 15.035597], [3.627942, 6.054354, 14.334086], [5.075473, -0.257182, 13.703119], [3.624433, 2.166472, 13.005696], [5.079498, 4.606684, 12.30787], [3.625291, 7.019326, 11.619954], [5.076949, 0.724497, 10.955228], [3.626059, 3.164974, 10.286532], [5.077726, 5.581486, 9.555825], [3.625615, 7.98462, 8.883365], [5.076629, 1.730356, 8.261167], [3.625802, 4.162264, 7.516519], [5.077022, 6.531992, 6.770593], [3.624658, 0.304319, 6.200439], [6.527115, 4.980056, 17.041813], [7.965532, 0.966247, 18.185753], [6.527115, 3.238176, 18.998509], [8.012015, 5.781447, 19.355455], [6.527115, -0.606951, 20.10298], [7.994606, 1.780127, 20.934672], [6.527115, 4.273727, 21.488521], [7.980101, 6.685729, 22.136141], [6.527115, 1.228767, 0.404252], [7.976002, 3.664982, 1.048992], [6.527115, 6.113291, 1.630642], [7.976521, 8.519652, 2.426654], [6.527115, 2.189074, 3.16212], [7.977862, 4.663963, 3.7181], [6.527115, 7.000925, 4.342664], [7.977617, 2.65868, 5.580936], [7.955883, 7.466216, 16.531188], [6.527115, 1.18862, 15.73423], [7.986323, 3.591369, 15.035597], [6.527115, 6.032544, 14.40829], [7.978757, -0.257182, 13.703119], [6.527115, 2.165524, 13.00666], [7.974732, 4.606684, 12.30787], [6.527115, 7.013473, 11.645872], [7.977281, 0.724497, 10.955228], [6.527115, 3.16281, 10.287809], [7.976504, 5.581486, 9.555825], [6.527115, 7.983483, 8.891448], [7.977601, 1.730356, 8.261167], [6.527115, 4.161317, 7.516775], [7.977209, 6.531992, 6.770593], [6.527115, 0.299154, 6.198716]]}, "relaxed_by_dft_angstrom": {"symbols": ["Ag", "Ag", "Ag", "Ag", "Ag", "Ag", "Ag", "Ag", "Ag", "Ag", "Ag", "Ag", "Ag", "Ag", "Ag", "Ag", "Ag", "Ag", "Ag", "Ag", "Ag", "Ag", "Ag", "Ag", "Ag", "Ag", "Ag", "Ag", "Ag", "Ag", "Ag", "Ag", "Ag", "Ag", "Ag", "Ag", "Ag", "Ag", "Ag", "Ag", "Ag", "Ag", "Ag", "Ag", "Ag", "Ag", "Ag", "Ag", "Ag", "Ag", "Ag", "Ag", "Ag", "Ag", "Ag", "Ag", "Ag", "Ag", "Ag", "Ag", "Ag", "Ag", "Ag", "Ag", "Ag", "Ag", "S", "Ag", "Ag", "Ag", "Ag", "Ag", "Ag", "Ag", "Ag", "Ag", "Ag", "Ag", "Ag", "Ag", "Ag", "Ag", "Ag", "Ag", "Ag", "Ag", "Ag", "Ag", "Ag", "Ag", "Ag", "Ag", "Ag", "Ag", "Ag", "Ag"], "cell": [[8.707596, 0.0, 0.0], [0.0, 8.707596, 0.0], [0.0, -0.87076, 22.539511]], "positions": [[0.736665, 5.128933, 16.960992], [2.173317, 0.923118, 18.181145], [0.745551, 3.245023, 18.896573], [2.173317, 5.746917, 19.374607], [0.719407, -0.583622, 20.098473], [2.173317, 1.794078, 20.918699], [0.733503, 4.281917, 21.530415], [2.173317, 6.708269, 22.15014], [0.716444, 1.237204, 0.405312], [2.173317, 3.666006, 1.062098], [0.725291, 6.123051, 1.661863], [2.173317, 8.535483, 2.432579], [0.721774, 2.186748, 3.165973], [2.173317, 4.664649, 3.738714], [0.72264, 7.004259, 4.346833], [2.173317, 2.655847, 5.583205], [2.173317, 7.505202, 16.434189], [0.714741, 1.202752, 15.7547], [2.173317, 3.579033, 15.067704], [0.720156, 6.055641, 14.338407], [2.173317, -0.237427, 13.682269], [0.721488, 2.172599, 13.005298], [2.173317, 4.603181, 12.312342], [0.722708, 7.020344, 11.616537], [2.173317, 0.730341, 10.94512], [0.721172, 3.167101, 10.279452], [2.173317, 5.577949, 9.550459], [0.721616, 7.983545, 8.873962], [2.173317, 1.725661, 8.254571], [0.719502, 4.165696, 7.504383], [2.173317, 6.522508, 6.763386], [0.722233, 0.30079, 6.182416], [3.609969, 5.128933, 16.960992], [5.083352, 0.960626, 18.179187], [3.601083, 3.245023, 18.896573], [5.038148, 5.799432, 19.359369], [3.627227, -0.583622, 20.098473], [5.055521, 1.787291, 20.933634], [3.613131, 4.281917, 21.530415], [5.074442, 6.686221, 22.143267], [3.63019, 1.237204, 0.405312], [5.079961, 3.667696, 1.051987], [3.621343, 6.123051, 1.661863], [5.076813, 8.526714, 2.435164], [3.624861, 2.186748, 3.165973], [5.075012, 4.660677, 3.726874], [3.623994, 7.004259, 4.346833], [5.078393, 2.654422, 5.578706], [5.099383, 7.463155, 16.541081], [3.631893, 1.202752, 15.7547], [5.068755, 3.585976, 15.056127], [3.626478, 6.055641, 14.338407], [5.075666, -0.258622, 13.70374], [3.625147, 2.172599, 13.005298], [5.079466, 4.607322, 12.314537], [3.623926, 7.020344, 11.616537], [5.077185, 0.726544, 10.953295], [3.625462, 3.167101, 10.279452], [5.077209, 5.581788, 9.555266], [3.625018, 7.983545, 8.873962], [5.077026, 1.725662, 8.25337], [3.627132, 4.165696, 7.504383], [5.076526, 6.527454, 6.762131], [3.624402, 0.30079, 6.182416], [6.527115, 4.987892, 17.060429], [7.970878, 0.960626, 18.179187], [6.527115, 3.192675, 19.008698], [8.016082, 5.799432, 19.359369], [6.527115, -0.607126, 20.103177], [7.998709, 1.787291, 20.933634], [6.527115, 4.281272, 21.485112], [7.979788, 6.686221, 22.143267], [6.527115, 1.230629, 0.398738], [7.97427, 3.667696, 1.051987], [6.527115, 6.114274, 1.634388], [7.977417, 8.526714, 2.435164], [6.527115, 2.181513, 3.165802], [7.979218, 4.660677, 3.726874], [6.527115, 6.996377, 4.336332], [7.975837, 2.654422, 5.578706], [7.954847, 7.463155, 16.541081], [6.527115, 1.187132, 15.729662], [7.985476, 3.585976, 15.056127], [6.527115, 6.03111, 14.417576], [7.978565, -0.258622, 13.70374], [6.527115, 2.172267, 13.005397], [7.974764, 4.607322, 12.314537], [6.527115, 7.01353, 11.648029], [7.977045, 0.726544, 10.953295], [6.527115, 3.16634, 10.278885], [7.977021, 5.581788, 9.555266], [6.527115, 7.980694, 8.886715], [7.977204, 1.725662, 8.25337], [6.527115, 4.167725, 7.504678], [7.977704, 6.527454, 6.762131], [6.527115, 0.292373, 6.183296]]}}, {"cell": "clean Σ5(100) twist boundary", "dft_version": "0.2.0", "k_mesh": [4, 4, 2], "energy_eV": -760389.0121489483, "stress_GPa": [[1.06, -0.0286, 0.0035], [-0.0286, 1.1029, 0.0017], [0.0035, 0.0017, 0.3469]], "total_site_moment_bohr_magnetons": 0.0, "start_made_by": "relaxation in the learned potential PET-OMat", "start_angstrom": {"symbols": ["Ag", "Ag", "Ag", "Ag", "Ag", "Ag", "Ag", "Ag", "Ag", "Ag", "Ag", "Ag", "Ag", "Ag", "Ag", "Ag", "Ag", "Ag", "Ag", "Ag", "Ag", "Ag", "Ag", "Ag", "Ag", "Ag", "Ag", "Ag", "Ag", "Ag", "Ag", "Ag", "Ag", "Ag", "Ag", "Ag", "Ag", "Ag", "Ag", "Ag", "Ag", "Ag", "Ag", "Ag", "Ag", "Ag", "Ag", "Ag", "Ag", "Ag", "Ag", "Ag", "Ag", "Ag", "Ag", "Ag", "Ag", "Ag", "Ag", "Ag", "Ag", "Ag", "Ag", "Ag", "Ag", "Ag", "Ag", "Ag", "Ag", "Ag", "Ag", "Ag", "Ag", "Ag", "Ag", "Ag", "Ag", "Ag", "Ag", "Ag", "Ag", "Ag", "Ag", "Ag", "Ag", "Ag", "Ag", "Ag", "Ag", "Ag", "Ag", "Ag", "Ag", "Ag", "Ag", "Ag", "Ag", "Ag", "Ag", "Ag"], "cell": [[8.707596, -2.902532, 0.0], [2.902532, 8.707596, 0.0], [2.322026, 1.161013, 21.199068]], "positions": [[11.021211, 4.079211, 16.88076], [5.206446, 4.1582, 17.155065], [5.296016, 6.994522, 17.153913], [2.237293, 1.16633, 17.154943], [11.03289, 1.100667, 17.155405], [12.455213, 5.500447, 19.139728], [6.668747, 5.534104, 19.210138], [9.589259, 2.657854, 19.149111], [3.795747, 2.606174, 19.139265], [3.732892, 5.552141, 19.139755], [-0.008127, 0.016319, 0.010571], [8.709951, 0.014754, 0.010355], [8.705249, 2.922838, 0.026208], [5.210651, 4.075877, 21.194002], [2.883923, 5.822948, 0.010787], [1.460686, 1.498269, 2.080482], [10.183007, 1.446574, 2.080454], [10.120153, 4.392542, 2.080945], [4.32664, 4.340861, 2.071099], [7.247153, 1.464612, 2.010072], [2.894688, 2.919504, 4.33945], [2.883009, 5.898048, 4.064805], [11.678606, 5.832385, 4.065267], [8.619883, 0.004194, 4.066297], [8.709453, 2.840515, 4.065145], [4.288993, 7.327638, 14.664679], [9.570921, -0.274099, 14.938984], [9.044216, 3.734495, 14.664339], [11.366513, 2.102775, 14.664801], [4.868726, 3.152712, 14.665831], [9.279566, 1.719918, 12.680479], [2.859581, 2.92118, 12.670633], [11.018485, 4.080808, 12.609606], [4.670999, 5.236505, 12.680016], [12.765568, 6.440314, 12.679989], [11.311748, 2.048092, 10.610105], [4.931215, 3.218429, 10.609889], [4.352328, 7.274881, 10.625742], [9.563571, -0.276166, 10.594468], [8.984685, 3.780286, 10.610321], [4.636334, 5.278797, 8.539731], [1.150331, 0.558401, 8.540221], [9.2449, 1.762211, 8.540194], [2.897414, 2.917907, 8.610604], [11.056318, 4.077535, 8.549577], [9.626907, -0.328923, 6.555531], [9.047174, 3.846004, 6.554378], [2.549387, 4.89594, 6.555409], [4.871683, 3.26422, 6.555871], [4.344979, 7.272814, 6.281226], [5.216147, 1.176679, 16.88076], [11.01151, 7.060732, 17.155065], [8.198548, 1.189458, 17.153913], [8.042357, 4.068862, 17.154943], [8.130358, 6.905731, 17.155405], [6.650149, 2.597915, 19.139728], [9.571279, -0.27096, 19.210138], [6.686728, 8.462918, 19.149111], [9.600811, 5.508705, 19.139265], [6.635424, -0.252923, 19.139755], [5.796937, 2.918851, 0.010571], [5.807419, 5.819818, 0.010355], [2.900185, 0.020306, 0.026208], [11.015715, 6.978409, 21.194002], [5.786455, 0.017884, 0.010787], [7.26575, 4.400801, 2.080482], [7.280476, 7.251638, 2.080454], [4.315089, 1.49001, 2.080945], [7.229172, -1.464203, 2.071099], [4.344621, 7.269675, 2.010072], [8.699752, 5.822036, 4.33945], [5.785541, 0.092984, 4.064805], [5.873543, 2.929853, 4.065267], [5.717351, 5.809258, 4.066297], [2.904389, -0.062016, 4.065145], [7.191525, 1.522574, 14.664679], [6.668389, 5.530965, 14.938984], [3.239152, 0.831964, 14.664339], [8.463981, 7.907839, 14.664801], [10.673789, 6.055243, 14.665831], [6.377034, 7.524982, 12.680479], [8.664645, 5.823712, 12.670633], [5.213421, 1.178276, 12.609606], [7.573531, -0.568559, 12.680016], [6.960504, 3.537782, 12.679989], [5.506684, -0.85444, 10.610105], [10.736278, 6.120961, 10.609889], [7.25486, 1.469817, 10.625742], [6.661039, 5.528898, 10.594468], [3.179621, 0.877754, 10.610321], [7.538866, -0.526266, 8.539731], [6.955395, 3.460933, 8.540221], [6.342368, 7.567275, 8.540194], [8.702478, 5.820439, 8.610604], [5.251254, 1.175003, 8.549577], [6.724375, 5.476141, 6.555531], [3.24211, 0.943472, 6.554378], [5.451919, -0.909124, 6.555409], [10.676747, 6.166752, 6.555871], [7.247511, 1.46775, 6.281226]]}, "relaxed_by_dft_angstrom": {"symbols": ["Ag", "Ag", "Ag", "Ag", "Ag", "Ag", "Ag", "Ag", "Ag", "Ag", "Ag", "Ag", "Ag", "Ag", "Ag", "Ag", "Ag", "Ag", "Ag", "Ag", "Ag", "Ag", "Ag", "Ag", "Ag", "Ag", "Ag", "Ag", "Ag", "Ag", "Ag", "Ag", "Ag", "Ag", "Ag", "Ag", "Ag", "Ag", "Ag", "Ag", "Ag", "Ag", "Ag", "Ag", "Ag", "Ag", "Ag", "Ag", "Ag", "Ag", "Ag", "Ag", "Ag", "Ag", "Ag", "Ag", "Ag", "Ag", "Ag", "Ag", "Ag", "Ag", "Ag", "Ag", "Ag", "Ag", "Ag", "Ag", "Ag", "Ag", "Ag", "Ag", "Ag", "Ag", "Ag", "Ag", "Ag", "Ag", "Ag", "Ag", "Ag", "Ag", "Ag", "Ag", "Ag", "Ag", "Ag", "Ag", "Ag", "Ag", "Ag", "Ag", "Ag", "Ag", "Ag", "Ag", "Ag", "Ag", "Ag", "Ag"], "cell": [[8.707596, -2.902532, 0.0], [2.902532, 8.707596, 0.0], [2.322026, 1.161013, 21.199068]], "positions": [[11.021211, 4.079211, 16.88076], [5.206446, 4.1582, 17.155065], [5.296016, 6.994522, 17.153913], [2.237293, 1.16633, 17.154943], [11.03289, 1.100667, 17.155405], [12.455213, 5.500447, 19.139728], [6.668747, 5.534104, 19.210138], [9.58926, 2.657854, 19.149111], [3.795747, 2.606173, 19.139265], [3.732892, 5.552141, 19.139755], [-0.008127, 0.016319, 0.010571], [8.709951, 0.014754, 0.010355], [8.705249, 2.922838, 0.026208], [5.210651, 4.075877, 21.194002], [2.883923, 5.822948, 0.010787], [1.460686, 1.498269, 2.080482], [10.183007, 1.446574, 2.080455], [10.120153, 4.392542, 2.080945], [4.32664, 4.340861, 2.071099], [7.247153, 1.464611, 2.010072], [2.894688, 2.919504, 4.33945], [2.883009, 5.898048, 4.064805], [11.678607, 5.832385, 4.065267], [8.619883, 0.004194, 4.066297], [8.709453, 2.840515, 4.065145], [4.288993, 7.327638, 14.664679], [9.570921, -0.274099, 14.938984], [9.044217, 3.734495, 14.664339], [11.366513, 2.102775, 14.664801], [4.868726, 3.152711, 14.665831], [9.279566, 1.719918, 12.680479], [2.859581, 2.92118, 12.670633], [11.018485, 4.080808, 12.609606], [4.670999, 5.236505, 12.680016], [12.765568, 6.440314, 12.679989], [11.311748, 2.048092, 10.610105], [4.931215, 3.218429, 10.609889], [4.352328, 7.274881, 10.625742], [9.563571, -0.276166, 10.594468], [8.984685, 3.780286, 10.610321], [4.636334, 5.278797, 8.539731], [1.150331, 0.558401, 8.540221], [9.2449, 1.762211, 8.540194], [2.897414, 2.917907, 8.610604], [11.056318, 4.077535, 8.549577], [9.626907, -0.328923, 6.555531], [9.047174, 3.846004, 6.554379], [2.549387, 4.89594, 6.555409], [4.871683, 3.26422, 6.555871], [4.344979, 7.272814, 6.281226], [5.216147, 1.176679, 16.88076], [11.01151, 7.060732, 17.155065], [8.198548, 1.189458, 17.153913], [8.042357, 4.068862, 17.154943], [8.130358, 6.905731, 17.155405], [6.650149, 2.597915, 19.139728], [9.571279, -0.27096, 19.210138], [6.686728, 8.462918, 19.149111], [9.600811, 5.508705, 19.139265], [6.635424, -0.252923, 19.139755], [5.796937, 2.918851, 0.010571], [5.807419, 5.819818, 0.010355], [2.900185, 0.020306, 0.026208], [11.015715, 6.978409, 21.194002], [5.786455, 0.017884, 0.010787], [7.26575, 4.400801, 2.080482], [7.280475, 7.251638, 2.080455], [4.315089, 1.49001, 2.080945], [7.229172, -1.464203, 2.071099], [4.344621, 7.269675, 2.010072], [8.699752, 5.822036, 4.33945], [5.785541, 0.092984, 4.064805], [5.873543, 2.929853, 4.065267], [5.717351, 5.809258, 4.066297], [2.904389, -0.062017, 4.065145], [7.191525, 1.522574, 14.664679], [6.668389, 5.530965, 14.938984], [3.239153, 0.831963, 14.664339], [8.463981, 7.907839, 14.664801], [10.67379, 6.055243, 14.665831], [6.377034, 7.524982, 12.680479], [8.664645, 5.823712, 12.670633], [5.213421, 1.178276, 12.609606], [7.573531, -0.568559, 12.680016], [6.960504, 3.537782, 12.679989], [5.506684, -0.85444, 10.610105], [10.736279, 6.120961, 10.609889], [7.25486, 1.469817, 10.625742], [6.661039, 5.528898, 10.594468], [3.179621, 0.877754, 10.610321], [7.538866, -0.526267, 8.539731], [6.955395, 3.460933, 8.540221], [6.342368, 7.567275, 8.540194], [8.702478, 5.820439, 8.610604], [5.251254, 1.175003, 8.549577], [6.724375, 5.476141, 6.555531], [3.24211, 0.943472, 6.554379], [5.451919, -0.909124, 6.555409], [10.676747, 6.166752, 6.555871], [7.247511, 1.46775, 6.281226]]}}, {"cell": "Σ5(100) twist boundary with one S", "site": "in place of one Ag, 0.3 Å from site 1, with like sites only 2.71 Å apart, 9 neighbours at 2.60–2.90 Å and the next at 3.46", "energy_from_the_grain_eV": -0.456, "k_mesh": [4, 4, 2], "energy_eV": -753691.091408985, "stress_GPa": [[1.0776, -0.0203, -0.2163], [-0.0203, 1.1202, 0.0309], [-0.2163, 0.0309, 0.318]], "total_site_moment_bohr_magnetons": 0.0, "start_made_by": "relaxation in the learned potential PET-OMat", "start_angstrom": {"symbols": ["Ag", "Ag", "Ag", "S", "Ag", "Ag", "Ag", "Ag", "Ag", "Ag", "Ag", "Ag", "Ag", "Ag", "Ag", "Ag", "Ag", "Ag", "Ag", "Ag", "Ag", "Ag", "Ag", "Ag", "Ag", "Ag", "Ag", "Ag", "Ag", "Ag", "Ag", "Ag", "Ag", "Ag", "Ag", "Ag", "Ag", "Ag", "Ag", "Ag", "Ag", "Ag", "Ag", "Ag", "Ag", "Ag", "Ag", "Ag", "Ag", "Ag", "Ag", "Ag", "Ag", "Ag", "Ag", "Ag", "Ag", "Ag", "Ag", "Ag", "Ag", "Ag", "Ag", "Ag", "Ag", "Ag", "Ag", "Ag", "Ag", "Ag", "Ag", "Ag", "Ag", "Ag", "Ag", "Ag", "Ag", "Ag", "Ag", "Ag", "Ag", "Ag", "Ag", "Ag", "Ag", "Ag", "Ag", "Ag", "Ag", "Ag", "Ag", "Ag", "Ag", "Ag", "Ag", "Ag", "Ag", "Ag", "Ag", "Ag"], "cell": [[8.707596, -2.902532, 0.0], [2.902532, 8.707596, 0.0], [2.322026, 1.161013, 21.199068]], "positions": [[11.046051, 4.002864, 16.884757], [5.335262, 4.166628, 17.163714], [5.43927, 7.00201, 17.100059], [2.425148, 1.068185, 17.30314], [11.14999, 1.008307, 17.113096], [12.57877, 5.457437, 19.151759], [6.783146, 5.539609, 19.197428], [9.698806, 2.619616, 19.135948], [3.91295, 2.602855, 19.160046], [3.836002, 5.529519, 19.110879], [0.099746, -0.001588, 0.027792], [8.818652, -6.8e-05, 0.016747], [8.818414, 2.905539, 0.014846], [5.314369, 4.058646, 21.187108], [2.992631, 5.804476, 0.00967], [1.564448, 1.475278, 2.090666], [10.27801, 1.435456, 2.074287], [10.214144, 4.375326, 2.09565], [4.423341, 4.316348, 2.059732], [7.344359, 1.467235, 2.00909], [2.93761, 2.907822, 4.333426], [2.98891, 5.872236, 4.056236], [11.756403, 5.827478, 4.09301], [8.706516, -0.002814, 4.044086], [8.812517, 2.818167, 4.090673], [4.164103, 7.308632, 14.681362], [9.426434, -0.210348, 14.849292], [8.939768, 3.754392, 14.633883], [11.220995, 2.109326, 14.6423], [4.742713, 3.189126, 14.704721], [9.161147, 1.752329, 12.650202], [2.751644, 2.930186, 12.686353], [10.912243, 4.124617, 12.613583], [4.564747, 5.258593, 12.688712], [12.648408, 6.462496, 12.717443], [11.213535, 2.075848, 10.6231], [4.823995, 3.241293, 10.617754], [4.248431, 7.30467, 10.634118], [9.458947, -0.254835, 10.600384], [8.879801, 3.813703, 10.610546], [4.533435, 5.300775, 8.53851], [1.048788, 0.581021, 8.553806], [9.151724, 1.788117, 8.55938], [2.809099, 2.954214, 8.614765], [10.961752, 4.102483, 8.549306], [9.541793, -0.303844, 6.583309], [8.937573, 3.876712, 6.57856], [2.438506, 4.924924, 6.533887], [4.797166, 3.286676, 6.54186], [4.300423, 7.279504, 6.293372], [5.345784, 1.18456, 16.90664], [11.240731, 7.012049, 17.164039], [8.282066, 1.190889, 17.115757], [8.136957, 4.057863, 17.183459], [8.350413, 6.854809, 17.111307], [6.758919, 2.576439, 19.148694], [9.675994, -0.260142, 19.224555], [6.841466, 8.420576, 19.156374], [9.727919, 5.482453, 19.143465], [6.775286, -0.283858, 19.116825], [5.901472, 2.902322, -0.000269], [5.916015, 5.80467, 0.006297], [3.010646, -0.002131, 0.023528], [11.128743, 6.958354, 21.191596], [5.896207, 0.001847, 0.01462], [7.362328, 4.376986, 2.079264], [7.376817, 7.236657, 2.073271], [4.414259, 1.472734, 2.084597], [7.326543, -1.484718, 2.071704], [4.439588, 7.2624, 2.017007], [8.738944, 5.808002, 4.33502], [5.893082, 0.071301, 4.052237], [5.949372, 2.924444, 4.090674], [5.802499, 5.796918, 4.042546], [3.012046, -0.087404, 4.08797], [7.088792, 1.559219, 14.675569], [6.626897, 5.547837, 14.922081], [3.063546, 0.873897, 14.812884], [8.306446, 7.966385, 14.653711], [10.514028, 6.088635, 14.717939], [6.243164, 7.584038, 12.715559], [8.54696, 5.860438, 12.665621], [5.066142, 1.217964, 12.653142], [7.446761, -0.545331, 12.685467], [6.842008, 3.560435, 12.681355], [5.391787, -0.816753, 10.626023], [10.631276, 6.152831, 10.617154], [7.132229, 1.4904, 10.638983], [6.550267, 5.565631, 10.607305], [3.069602, 0.907368, 10.616228], [7.433214, -0.504002, 8.539531], [6.853415, 3.484747, 8.558163], [6.250593, 7.595799, 8.553008], [8.610512, 5.859929, 8.616846], [5.155192, 1.199138, 8.544466], [6.639787, 5.500794, 6.581559], [3.131929, 0.974732, 6.573043], [5.342072, -0.880327, 6.529196], [10.600879, 6.188331, 6.542831], [7.203796, 1.474673, 6.294291]]}, "relaxed_by_dft_angstrom": {"symbols": ["Ag", "Ag", "Ag", "S", "Ag", "Ag", "Ag", "Ag", "Ag", "Ag", "Ag", "Ag", "Ag", "Ag", "Ag", "Ag", "Ag", "Ag", "Ag", "Ag", "Ag", "Ag", "Ag", "Ag", "Ag", "Ag", "Ag", "Ag", "Ag", "Ag", "Ag", "Ag", "Ag", "Ag", "Ag", "Ag", "Ag", "Ag", "Ag", "Ag", "Ag", "Ag", "Ag", "Ag", "Ag", "Ag", "Ag", "Ag", "Ag", "Ag", "Ag", "Ag", "Ag", "Ag", "Ag", "Ag", "Ag", "Ag", "Ag", "Ag", "Ag", "Ag", "Ag", "Ag", "Ag", "Ag", "Ag", "Ag", "Ag", "Ag", "Ag", "Ag", "Ag", "Ag", "Ag", "Ag", "Ag", "Ag", "Ag", "Ag", "Ag", "Ag", "Ag", "Ag", "Ag", "Ag", "Ag", "Ag", "Ag", "Ag", "Ag", "Ag", "Ag", "Ag", "Ag", "Ag", "Ag", "Ag", "Ag", "Ag"], "cell": [[8.707596, -2.902532, 0.0], [2.902532, 8.707596, 0.0], [2.322026, 1.161013, 21.199068]], "positions": [[11.044171, 4.011456, 16.879397], [5.32868, 4.163285, 17.159726], [5.430104, 6.99245, 17.103694], [2.484543, 1.059493, 17.317837], [11.144494, 1.01712, 17.11082], [12.576952, 5.466235, 19.14768], [6.781635, 5.537338, 19.208587], [9.695836, 2.615046, 19.139474], [3.90912, 2.605601, 19.170106], [3.836089, 5.531848, 19.110877], [0.099307, -0.001484, 0.041814], [8.82262, -0.002617, 0.019736], [8.820142, 2.906941, 0.016737], [5.31341, 4.05758, 21.198243], [2.984042, 5.807004, 0.016463], [1.569123, 1.473977, 2.099986], [10.277326, 1.435225, 2.084633], [10.213476, 4.375517, 2.107377], [4.419414, 4.312585, 2.059205], [7.354083, 1.470728, 2.008442], [2.942086, 2.899605, 4.337481], [2.992856, 5.864685, 4.060256], [11.75715, 5.828189, 4.097748], [8.714745, 0.000563, 4.04896], [8.812031, 2.82509, 4.09307], [4.168177, 7.304925, 14.678293], [9.418225, -0.20393, 14.841572], [8.938453, 3.761613, 14.630329], [11.217858, 2.107535, 14.639256], [4.745162, 3.193016, 14.698007], [9.160879, 1.755757, 12.643716], [2.751866, 2.930502, 12.674796], [10.912388, 4.124359, 12.603439], [4.561604, 5.259773, 12.682554], [12.646438, 6.45925, 12.708866], [11.211031, 2.075294, 10.618601], [4.824407, 3.244506, 10.61349], [4.249576, 7.3017, 10.625599], [9.455554, -0.257142, 10.595593], [8.876848, 3.811468, 10.605961], [4.529353, 5.299038, 8.535711], [1.050154, 0.579598, 8.552347], [9.148102, 1.784501, 8.560652], [2.807109, 2.954746, 8.615235], [10.956327, 4.102082, 8.551923], [9.532896, -0.304806, 6.584214], [8.934337, 3.872439, 6.576982], [2.433278, 4.925561, 6.533391], [4.79942, 3.287016, 6.536676], [4.300919, 7.275087, 6.287966], [5.344135, 1.190148, 16.902919], [11.225038, 7.019648, 17.158974], [8.277187, 1.193781, 17.114701], [8.134736, 4.059044, 17.180289], [8.335156, 6.864971, 17.119354], [6.754179, 2.581481, 19.155261], [9.67425, -0.266095, 19.226633], [6.842425, 8.415173, 19.17882], [9.729741, 5.480485, 19.142835], [6.777445, -0.28257, 19.122095], [5.90485, 2.900433, 0.002666], [5.918734, 5.801722, 0.015156], [3.012295, -0.003475, 0.033661], [11.131565, 6.960452, 21.199169], [5.897009, 0.002735, 0.021768], [7.360524, 4.37743, 2.078947], [7.380394, 7.234033, 2.083212], [4.423967, 1.466659, 2.087681], [7.329091, -1.480523, 2.080391], [4.441998, 7.258883, 2.022946], [8.738569, 5.80637, 4.341739], [5.90211, 0.071365, 4.0556], [5.94802, 2.925602, 4.087949], [5.807502, 5.790908, 4.042767], [3.019909, -0.087797, 4.0911], [7.090437, 1.56346, 14.680063], [6.630231, 5.547555, 14.921386], [3.048448, 0.886685, 14.789341], [8.308275, 7.964489, 14.65333], [10.52764, 6.092423, 14.707493], [6.245033, 7.584153, 12.71164], [8.548514, 5.85925, 12.656825], [5.070424, 1.217439, 12.646364], [7.442897, -0.542576, 12.67893], [6.843152, 3.556766, 12.674837], [5.392094, -0.817688, 10.621781], [10.630954, 6.154799, 10.609977], [7.130392, 1.489783, 10.631498], [6.548053, 5.563067, 10.604864], [3.071833, 0.90561, 10.610342], [7.427612, -0.505159, 8.536162], [6.852376, 3.485791, 8.554991], [6.253688, 7.590897, 8.550898], [8.606827, 5.858105, 8.616873], [5.152344, 1.202272, 8.542081], [6.634871, 5.500372, 6.579481], [3.129387, 0.972825, 6.57268], [5.343065, -0.876849, 6.524555], [10.601133, 6.182719, 6.542053], [7.203716, 1.477609, 6.28889]]}}, {"cell": "Σ5(100) twist boundary with one S", "site": "interstitial, 7 neighbours at 2.52–2.75 Å and the next at 3.10", "energy_from_the_grain_eV": -0.352, "k_mesh": [4, 4, 2], "energy_eV": -761294.8823044404, "stress_GPa": [[-0.0575, -0.0849, -0.1277], [-0.0849, -0.069, -0.1204], [-0.1277, -0.1204, -0.6008]], "total_site_moment_bohr_magnetons": 0.0, "start_made_by": "relaxation in the learned potential PET-OMat", "start_angstrom": {"symbols": ["Ag", "Ag", "Ag", "Ag", "Ag", "Ag", "Ag", "Ag", "Ag", "Ag", "Ag", "Ag", "Ag", "Ag", "Ag", "Ag", "Ag", "Ag", "Ag", "Ag", "Ag", "Ag", "Ag", "Ag", "Ag", "Ag", "Ag", "Ag", "Ag", "Ag", "Ag", "Ag", "Ag", "Ag", "Ag", "Ag", "Ag", "Ag", "Ag", "Ag", "Ag", "Ag", "Ag", "Ag", "Ag", "Ag", "Ag", "Ag", "Ag", "Ag", "Ag", "Ag", "Ag", "Ag", "Ag", "Ag", "Ag", "Ag", "Ag", "Ag", "Ag", "Ag", "Ag", "Ag", "Ag", "Ag", "Ag", "Ag", "Ag", "Ag", "Ag", "Ag", "Ag", "Ag", "Ag", "Ag", "Ag", "Ag", "Ag", "Ag", "Ag", "Ag", "Ag", "Ag", "Ag", "Ag", "Ag", "Ag", "Ag", "Ag", "Ag", "Ag", "Ag", "Ag", "Ag", "Ag", "Ag", "Ag", "Ag", "Ag", "S"], "cell": [[8.707596, -2.902532, 0.0], [2.902532, 8.707596, 0.0], [2.322026, 1.161013, 21.199068]], "positions": [[10.902465, 3.742824, 16.879085], [5.395433, 4.122192, 17.201517], [5.242863, 6.907955, 17.181056], [2.688791, 1.15662, 17.285857], [11.353672, 0.983171, 17.101361], [12.560506, 5.559759, 19.231345], [6.722238, 5.584109, 19.290302], [9.703233, 2.730632, 19.237918], [3.974083, 2.637187, 19.244431], [3.820327, 5.54891, 19.209037], [0.056784, 0.101111, 0.03492], [8.793144, 0.046671, 0.040898], [8.789431, 2.991425, 0.062605], [5.322463, 4.106698, 21.256631], [2.947451, 5.858015, 0.083891], [1.544323, 1.532725, 2.105143], [10.265684, 1.483488, 2.103809], [10.21013, 4.449473, 2.126024], [4.415346, 4.378105, 2.108991], [7.330105, 1.515589, 2.03711], [2.938298, 2.923719, 4.347753], [2.971104, 5.925092, 4.0815], [11.772301, 5.890551, 4.123981], [8.704717, 0.063883, 4.066662], [8.807194, 2.866749, 4.081451], [4.247068, 7.192919, 14.59829], [9.610275, -0.268526, 14.760291], [8.879945, 3.646002, 14.640677], [11.227399, 2.037257, 14.584805], [4.748861, 3.108954, 14.736164], [9.169492, 1.662611, 12.61218], [2.806833, 2.855165, 12.61465], [10.919069, 4.016185, 12.577277], [4.588608, 5.162599, 12.6643], [12.677702, 6.362237, 12.630991], [11.230542, 1.98836, 10.590955], [4.847974, 3.159625, 10.584189], [4.269879, 7.203717, 10.605296], [9.476848, -0.344521, 10.573268], [8.88796, 3.712383, 10.584241], [4.550992, 5.219297, 8.517438], [1.069572, 0.491965, 8.548282], [9.171737, 1.694973, 8.534632], [2.81695, 2.870817, 8.60276], [10.980533, 4.010932, 8.544087], [9.556703, -0.408461, 6.565796], [8.960538, 3.801859, 6.588692], [2.454907, 4.848446, 6.521299], [4.795634, 3.190786, 6.562426], [4.317129, 7.231939, 6.295332], [5.476519, 1.242277, 16.953889], [10.482741, 7.960419, 16.640863], [8.699864, 1.720633, 16.864992], [8.142568, 4.38346, 17.180241], [7.963091, 7.116276, 17.255211], [6.856623, 2.641399, 19.151752], [9.62207, -0.186733, 19.083234], [6.772486, 8.46971, 19.356135], [9.695499, 5.641166, 19.15539], [6.735124, -0.187198, 19.222247], [5.893512, 2.969972, 0.052459], [5.918964, 5.845819, 0.090148], [3.034381, 0.076022, 0.105279], [11.125699, 7.047836, 21.215607], [5.911393, 0.056479, 0.042342], [7.364013, 4.437822, 2.125025], [7.389294, 7.29605, 2.109209], [4.423176, 1.541593, 2.14128], [7.320276, -1.424066, 2.121808], [4.415352, 7.327688, 2.030898], [8.746281, 5.826821, 4.357011], [5.878126, 0.123785, 4.097395], [5.96932, 2.99442, 4.129635], [5.797731, 5.87541, 4.055479], [2.99822, -0.031106, 4.07345], [7.106056, 1.383484, 14.633362], [6.590373, 5.480721, 14.912122], [3.153951, 0.783819, 14.615313], [8.310187, 7.815179, 14.639062], [10.502267, 5.971176, 14.595321], [6.291276, 7.465326, 12.638465], [8.555913, 5.732798, 12.635257], [5.126215, 1.124699, 12.597507], [7.46677, -0.651723, 12.643641], [6.835885, 3.446263, 12.676734], [5.41829, -0.918452, 10.594881], [10.6451, 6.052112, 10.588594], [7.158785, 1.39812, 10.603965], [6.573576, 5.456368, 10.577353], [3.10624, 0.813256, 10.576526], [7.45383, -0.590264, 8.524303], [6.870496, 3.394873, 8.538122], [6.269793, 7.496607, 8.532621], [8.619924, 5.771325, 8.604439], [5.179493, 1.107612, 8.535127], [6.649765, 5.396926, 6.55662], [3.154059, 0.8927, 6.587133], [5.361048, -0.963223, 6.527386], [10.610087, 6.093301, 6.565068], [7.22601, 1.427684, 6.299275], [12.103626, 5.970554, 16.60875]]}, "relaxed_by_dft_angstrom": {"symbols": ["Ag", "Ag", "Ag", "Ag", "Ag", "Ag", "Ag", "Ag", "Ag", "Ag", "Ag", "Ag", "Ag", "Ag", "Ag", "Ag", "Ag", "Ag", "Ag", "Ag", "Ag", "Ag", "Ag", "Ag", "Ag", "Ag", "Ag", "Ag", "Ag", "Ag", "Ag", "Ag", "Ag", "Ag", "Ag", "Ag", "Ag", "Ag", "Ag", "Ag", "Ag", "Ag", "Ag", "Ag", "Ag", "Ag", "Ag", "Ag", "Ag", "Ag", "Ag", "Ag", "Ag", "Ag", "Ag", "Ag", "Ag", "Ag", "Ag", "Ag", "Ag", "Ag", "Ag", "Ag", "Ag", "Ag", "Ag", "Ag", "Ag", "Ag", "Ag", "Ag", "Ag", "Ag", "Ag", "Ag", "Ag", "Ag", "Ag", "Ag", "Ag", "Ag", "Ag", "Ag", "Ag", "Ag", "Ag", "Ag", "Ag", "Ag", "Ag", "Ag", "Ag", "Ag", "Ag", "Ag", "Ag", "Ag", "Ag", "Ag", "S"], "cell": [[8.707596, -2.902532, 0.0], [2.902532, 8.707596, 0.0], [2.322026, 1.161013, 21.199068]], "positions": [[10.896262, 3.733995, 16.895519], [5.384556, 4.120414, 17.19973], [5.248666, 6.89874, 17.176837], [2.727329, 1.154747, 17.280437], [11.337793, 0.98086, 17.099567], [12.551968, 5.568197, 19.230381], [6.719083, 5.584764, 19.297424], [9.697723, 2.728373, 19.248256], [3.967787, 2.64105, 19.255809], [3.818203, 5.552959, 19.212084], [0.0526, 0.099812, 0.041777], [8.792282, 0.043287, 0.044803], [8.788537, 2.99278, 0.06501], [5.320056, 4.106127, 21.265744], [2.940241, 5.855873, 0.089799], [1.543455, 1.530105, 2.111024], [10.260426, 1.479828, 2.106655], [10.210176, 4.45071, 2.137027], [4.416287, 4.38088, 2.10978], [7.331649, 1.517857, 2.039001], [2.93883, 2.924523, 4.349953], [2.972874, 5.914626, 4.082352], [11.774698, 5.889391, 4.125392], [8.705682, 0.064146, 4.069698], [8.80888, 2.86945, 4.082976], [4.256502, 7.191633, 14.589485], [9.619624, -0.266903, 14.763207], [8.880605, 3.646675, 14.640169], [11.233811, 2.039518, 14.588373], [4.758439, 3.106829, 14.733406], [9.176722, 1.660793, 12.608718], [2.809056, 2.854592, 12.606118], [10.919468, 4.018177, 12.573736], [4.586204, 5.163193, 12.657032], [12.673687, 6.363111, 12.627934], [11.23079, 1.98968, 10.584594], [4.848763, 3.162337, 10.579199], [4.26914, 7.204392, 10.598114], [9.475443, -0.346214, 10.56874], [8.887072, 3.706665, 10.582842], [4.55086, 5.217627, 8.516396], [1.07068, 0.491963, 8.545796], [9.172209, 1.691054, 8.533187], [2.816021, 2.869362, 8.603045], [10.97508, 4.011446, 8.545298], [9.553558, -0.407925, 6.563754], [8.958177, 3.795671, 6.5856], [2.459332, 4.849786, 6.523042], [4.797752, 3.188159, 6.559885], [4.318286, 7.230356, 6.291867], [5.506958, 1.254821, 16.955785], [10.486919, 7.956812, 16.648953], [8.678099, 1.728691, 16.876426], [8.134177, 4.391421, 17.173083], [7.962947, 7.125091, 17.259845], [6.849738, 2.649479, 19.160881], [9.621141, -0.191696, 19.089874], [6.767987, 8.469649, 19.369714], [9.689653, 5.638881, 19.156575], [6.737787, -0.186907, 19.231856], [5.891999, 2.973852, 0.05908], [5.918995, 5.846257, 0.095278], [3.034904, 0.077732, 0.112753], [11.122685, 7.048079, 21.223679], [5.907642, 0.060662, 0.048149], [7.364146, 4.435948, 2.130019], [7.389529, 7.293991, 2.11319], [4.427118, 1.545307, 2.145192], [7.319956, -1.421009, 2.127294], [4.414689, 7.326388, 2.030744], [8.744403, 5.829321, 4.362014], [5.878173, 0.122124, 4.100545], [5.969301, 2.996965, 4.132115], [5.800201, 5.875906, 4.05678], [3.002914, -0.027076, 4.072642], [7.11377, 1.379776, 14.628614], [6.590732, 5.473494, 14.908458], [3.156073, 0.791131, 14.603031], [8.30346, 7.813915, 14.640405], [10.489431, 5.976948, 14.588308], [6.290691, 7.470319, 12.628183], [8.551153, 5.733028, 12.625624], [5.130999, 1.122789, 12.589209], [7.465977, -0.650617, 12.640127], [6.835658, 3.44266, 12.671007], [5.416106, -0.918714, 10.58584], [10.642813, 6.054709, 10.583369], [7.15939, 1.39599, 10.598938], [6.572982, 5.454362, 10.576306], [3.106517, 0.812805, 10.572426], [7.449882, -0.59075, 8.518517], [6.872464, 3.394594, 8.537042], [6.270052, 7.493352, 8.530169], [8.61784, 5.767401, 8.604466], [5.176168, 1.111251, 8.534483], [6.647436, 5.394104, 6.553075], [3.153332, 0.890072, 6.583793], [5.361911, -0.959087, 6.527396], [10.613324, 6.090361, 6.562848], [7.223553, 1.429439, 6.293656], [12.129473, 5.961875, 16.575194]]}}, {"cell": "Σ5(100) twist boundary with one S", "site": "interstitial, 6 neighbours at 2.51–2.80 Å and the next at 3.18", "energy_from_the_grain_eV": -0.301, "k_mesh": [4, 4, 2], "energy_eV": -761294.8351788372, "stress_GPa": [[-0.0653, -0.072, 0.1442], [-0.072, -0.1866, -0.0085], [0.1442, -0.0085, -0.5542]], "total_site_moment_bohr_magnetons": 0.0, "start_made_by": "relaxation in the learned potential PET-OMat", "start_angstrom": {"symbols": ["Ag", "Ag", "Ag", "Ag", "Ag", "Ag", "Ag", "Ag", "Ag", "Ag", "Ag", "Ag", "Ag", "Ag", "Ag", "Ag", "Ag", "Ag", "Ag", "Ag", "Ag", "Ag", "Ag", "Ag", "Ag", "Ag", "Ag", "Ag", "Ag", "Ag", "Ag", "Ag", "Ag", "Ag", "Ag", "Ag", "Ag", "Ag", "Ag", "Ag", "Ag", "Ag", "Ag", "Ag", "Ag", "Ag", "Ag", "Ag", "Ag", "Ag", "Ag", "Ag", "Ag", "Ag", "Ag", "Ag", "Ag", "Ag", "Ag", "Ag", "Ag", "Ag", "Ag", "Ag", "Ag", "Ag", "Ag", "Ag", "Ag", "Ag", "Ag", "Ag", "Ag", "Ag", "Ag", "Ag", "Ag", "Ag", "Ag", "Ag", "Ag", "Ag", "Ag", "Ag", "Ag", "Ag", "Ag", "Ag", "Ag", "Ag", "Ag", "Ag", "Ag", "Ag", "Ag", "Ag", "Ag", "Ag", "Ag", "Ag", "S"], "cell": [[8.707596, -2.902532, 0.0], [2.902532, 8.707596, 0.0], [2.322026, 1.161013, 21.199068]], "positions": [[11.029426, 4.522939, 16.882605], [5.406226, 4.014589, 17.235431], [5.14506, 6.748269, 17.233516], [1.533026, 0.629587, 16.777117], [11.706992, -0.025768, 16.591442], [12.358286, 5.472891, 19.2528], [6.610879, 5.540568, 19.316201], [9.462549, 2.720193, 19.393998], [3.748935, 2.587231, 19.23867], [3.648724, 5.462271, 19.214533], [-0.098709, 0.028906, 0.057635], [8.614896, -0.02104, 0.071684], [8.646942, 2.93882, 0.121939], [5.115689, 4.099823, 21.289614], [2.807715, 5.826638, 0.069444], [1.37982, 1.510834, 2.147596], [10.108673, 1.452163, 2.160597], [10.057335, 4.406337, 2.12924], [4.251002, 4.373397, 2.137791], [7.18286, 1.455782, 2.063458], [2.867061, 2.93466, 4.381191], [2.796909, 5.922189, 4.133582], [11.61641, 5.836116, 4.105226], [8.55178, 0.007178, 4.143535], [8.624849, 2.862311, 4.096953], [4.435307, 7.310193, 14.650326], [9.552883, -0.278111, 14.774095], [9.084285, 3.781256, 14.667726], [11.461868, 2.103547, 14.679478], [5.044099, 3.178568, 14.643162], [9.365667, 1.741659, 12.676525], [2.964301, 2.929636, 12.689617], [11.111025, 4.058121, 12.616165], [4.757397, 5.243319, 12.687782], [12.897721, 6.426796, 12.644861], [11.400489, 2.042625, 10.61661], [5.01705, 3.216987, 10.627411], [4.449862, 7.270686, 10.637588], [9.657418, -0.271358, 10.609636], [9.072851, 3.77703, 10.611916], [4.723622, 5.277555, 8.570395], [1.239446, 0.559902, 8.560787], [9.322374, 1.760509, 8.556371], [2.977248, 2.906651, 8.631835], [11.138325, 4.074503, 8.577679], [9.693813, -0.330024, 6.58067], [9.14272, 3.838118, 6.562131], [2.639999, 4.884277, 6.610048], [4.942872, 3.268917, 6.593523], [4.382663, 7.280769, 6.327533], [5.248841, 1.128865, 16.92436], [10.570775, 7.354746, 16.978159], [8.056153, 1.34383, 17.283382], [8.133984, 4.199489, 17.222587], [7.877763, 6.97427, 17.217965], [6.600385, 2.648704, 19.321835], [9.54198, -0.364294, 19.090479], [6.500881, 8.501736, 19.142076], [9.526442, 5.625511, 19.217397], [6.513654, -0.191686, 19.224003], [5.729333, 2.974572, 0.136565], [5.722883, 5.867946, 0.073134], [2.803648, 0.022263, 0.112896], [10.954716, 7.018239, 21.243897], [5.721778, -0.009945, 0.076937], [7.208029, 4.44291, 2.141905], [7.208476, 7.26847, 2.145463], [4.238315, 1.501534, 2.128826], [7.15226, -1.455696, 2.153626], [4.261289, 7.275259, 2.074259], [8.672387, 5.837446, 4.387241], [5.698192, 0.123477, 4.126699], [5.812306, 2.938834, 4.075572], [5.652642, 5.816185, 4.138747], [2.823935, -0.045992, 4.103405], [7.281918, 1.486181, 14.664207], [6.739185, 5.526029, 14.950488], [3.370268, 0.832672, 14.69596], [8.591419, 7.85153, 14.715334], [10.837109, 6.070818, 14.571237], [6.502017, 7.527833, 12.698921], [8.758776, 5.816461, 12.666355], [5.30016, 1.16161, 12.617996], [7.634177, -0.564376, 12.630829], [7.055831, 3.528958, 12.673976], [5.586979, -0.862498, 10.605516], [10.827567, 6.109312, 10.621246], [7.334801, 1.476658, 10.625376], [6.744685, 5.525094, 10.612563], [3.277543, 0.878813, 10.618994], [7.625087, -0.524681, 8.574669], [7.038892, 3.462356, 8.551558], [6.42007, 7.566063, 8.553522], [8.77563, 5.806499, 8.631054], [5.328348, 1.176293, 8.568163], [6.792815, 5.477, 6.57794], [3.333472, 0.940279, 6.562647], [5.544405, -0.917077, 6.605095], [10.745914, 6.168557, 6.6152], [7.28459, 1.478645, 6.321145], [10.480121, 2.089251, 17.114287]]}, "relaxed_by_dft_angstrom": {"symbols": ["Ag", "Ag", "Ag", "Ag", "Ag", "Ag", "Ag", "Ag", "Ag", "Ag", "Ag", "Ag", "Ag", "Ag", "Ag", "Ag", "Ag", "Ag", "Ag", "Ag", "Ag", "Ag", "Ag", "Ag", "Ag", "Ag", "Ag", "Ag", "Ag", "Ag", "Ag", "Ag", "Ag", "Ag", "Ag", "Ag", "Ag", "Ag", "Ag", "Ag", "Ag", "Ag", "Ag", "Ag", "Ag", "Ag", "Ag", "Ag", "Ag", "Ag", "Ag", "Ag", "Ag", "Ag", "Ag", "Ag", "Ag", "Ag", "Ag", "Ag", "Ag", "Ag", "Ag", "Ag", "Ag", "Ag", "Ag", "Ag", "Ag", "Ag", "Ag", "Ag", "Ag", "Ag", "Ag", "Ag", "Ag", "Ag", "Ag", "Ag", "Ag", "Ag", "Ag", "Ag", "Ag", "Ag", "Ag", "Ag", "Ag", "Ag", "Ag", "Ag", "Ag", "Ag", "Ag", "Ag", "Ag", "Ag", "Ag", "Ag", "S"], "cell": [[8.707596, -2.902532, 0.0], [2.902532, 8.707596, 0.0], [2.322026, 1.161013, 21.199068]], "positions": [[11.021293, 4.549427, 16.874806], [5.406096, 4.014013, 17.234223], [5.148632, 6.747649, 17.227668], [1.542747, 0.628973, 16.782719], [11.713934, -0.035333, 16.587271], [12.358827, 5.472911, 19.255404], [6.605474, 5.540664, 19.324199], [9.453811, 2.7177, 19.414408], [3.746119, 2.584658, 19.243005], [3.642124, 5.460462, 19.21113], [-0.097802, 0.025207, 0.062149], [8.614307, -0.025232, 0.078362], [8.651823, 2.937388, 0.127974], [5.109387, 4.097924, 21.293821], [2.803201, 5.823492, 0.072805], [1.378696, 1.505038, 2.152977], [10.106074, 1.446017, 2.169247], [10.059923, 4.405266, 2.1377], [4.248577, 4.374594, 2.136448], [7.18103, 1.454708, 2.067206], [2.871201, 2.932569, 4.383126], [2.797629, 5.914077, 4.133417], [11.613105, 5.834463, 4.109878], [8.551009, 0.003667, 4.145834], [8.624809, 2.866232, 4.098425], [4.431433, 7.311829, 14.651931], [9.554498, -0.28044, 14.765619], [9.076964, 3.793302, 14.659008], [11.452011, 2.103781, 14.675129], [5.050842, 3.179249, 14.642411], [9.367254, 1.741268, 12.671738], [2.96833, 2.931474, 12.684483], [11.111631, 4.058259, 12.609444], [4.758226, 5.244932, 12.688062], [12.892797, 6.426522, 12.640199], [11.403205, 2.04186, 10.611206], [5.020467, 3.218706, 10.623569], [4.451226, 7.273709, 10.632241], [9.658079, -0.273593, 10.604332], [9.073545, 3.775093, 10.60612], [4.724862, 5.278891, 8.567933], [1.239732, 0.561982, 8.561543], [9.326588, 1.758476, 8.553181], [2.982024, 2.904933, 8.631565], [11.139027, 4.07563, 8.578864], [9.696622, -0.330688, 6.576302], [9.144488, 3.835943, 6.559847], [2.64666, 4.887295, 6.609337], [4.948676, 3.268815, 6.590442], [4.383241, 7.283388, 6.325187], [5.239762, 1.118659, 16.927042], [10.577298, 7.358272, 16.973379], [8.045641, 1.348011, 17.287519], [8.130838, 4.196931, 17.21917], [7.883806, 6.968216, 17.215316], [6.596871, 2.649242, 19.326111], [9.537353, -0.364436, 19.100423], [6.509345, 8.497484, 19.147112], [9.525056, 5.619749, 19.222006], [6.518838, -0.197084, 19.228963], [5.725848, 2.981784, 0.145996], [5.722379, 5.868744, 0.078974], [2.803897, 0.019839, 0.118843], [10.954372, 7.016834, 21.250836], [5.715885, -0.01071, 0.08453], [7.213076, 4.446398, 2.145361], [7.206006, 7.270508, 2.153086], [4.236079, 1.504847, 2.133571], [7.149936, -1.457841, 2.157796], [4.257671, 7.271593, 2.075234], [8.673224, 5.8375, 4.392224], [5.694422, 0.121999, 4.126233], [5.810833, 2.942616, 4.0748], [5.653415, 5.813244, 4.139332], [2.82187, -0.046368, 4.105884], [7.292936, 1.486626, 14.663584], [6.736351, 5.533051, 14.952213], [3.367023, 0.834188, 14.687015], [8.584674, 7.855634, 14.710999], [10.828902, 6.077316, 14.562714], [6.499221, 7.528794, 12.694148], [8.757031, 5.818151, 12.653852], [5.30195, 1.161645, 12.60979], [7.630773, -0.557831, 12.620987], [7.056096, 3.522142, 12.666612], [5.58348, -0.864109, 10.59904], [10.825923, 6.11094, 10.617786], [7.336501, 1.478104, 10.613929], [6.741805, 5.523192, 10.612961], [3.277536, 0.878137, 10.616944], [7.624462, -0.524584, 8.572793], [7.040256, 3.466026, 8.548991], [6.422444, 7.564448, 8.550952], [8.774078, 5.80595, 8.631323], [5.328334, 1.17546, 8.566649], [6.791671, 5.480589, 6.574285], [3.336323, 0.934893, 6.560821], [5.549562, -0.914813, 6.600555], [10.749421, 6.167901, 6.615989], [7.283305, 1.480719, 6.314751], [10.513233, 2.098219, 17.142042]]}}], "run_times": ["r²SCAN equation of state in the DFT code (1 atoms): 14 s on 16 vCPUs (Intel Xeon).", "vibrations with the learned potential PET-OMat (108 atoms): 63 s on 16 vCPUs (Intel Xeon).", "search for sites, and vibrations, with the learned potential PET-OMat, 4 runs (88 to 108 atoms): 164 to 404 s each on 16 vCPUs (AMD EPYC).", "r²SCAN relaxation, 14 runs (88 to 108 atoms): 119 to 1,525 s each on 16 vCPUs (AMD EPYC, Intel Xeon).", "search for the boundary's structure with the learned potential PET-OMat, 3 runs (88 to 100 atoms): 48 to 56 s each on 16 vCPUs (Intel Xeon)."]}